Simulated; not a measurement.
{"material": "Sn in Ti at 600 K", "family": "solutes at the grain boundaries of liners, plugs and other chip metals", "design": {"metal": "Ti", "solute": "Sn", "kelvin": 600}, "subject": "A solute's segregation to high-angle grain boundaries of a metal", "method": "The DFT code: r²SCAN with PAW at 420 eV and Gaussian smearing of 0.2 eV, extrapolated to none, with spin where the host is Co, and a starting spin on solutes that may keep one. One solute lies in a crystal of 96 to 128 atoms, or at one of three high-angle boundaries in a periodic bicrystal of 80 to 112. The learned potential PET-OMat (or PET-MAD, for Ti, and for O and F in Co, Mo and W) picks up to four sites at each, and DFT relaxes them. The boundaries' widths, the harmonic vibrations and the thermal expansion come from such a potential. White and Coghlan's isotherm combines the sites. Each energy is corrected, from DFT's stress, for the strain that the cell would release if the grain could swell or the boundary widen. The boundary's stiffness is the potential's.", "check_against_measurements": {"summary": "No usable free energy of one solute was found measured in any of these metals, so the checks are on others. On fourteen pairs in Cu, Ni, Al, Pt and Nb, the change between two solutes was 0.28 eV off, against 0.46 for predicting no change, and on ten in Fe it was 0.55 against 0.35, mostly since P and S were 1.1 and 0.7 eV too strong, with nearly every large change in the right direction. The measured values were about 0.6 of ours, so the error grows with the strength. Four pairs in hcp metals were checked, which is too few for a verdict. Ca and Y in Mg (−0.37 and −0.25 eV) were near the −0.32 and −0.27 that we derived from single boundaries' profiles (Mouhib 2024, whose own value from the peak is about −0.16, and Robson 2016). Co and Cr in Zr were too strong by 1.2 and 0.5 eV, against tracer diffusion's −0.07 and 0 (Corvalán Moya 2007), and the cause is unchecked. In an as-grown Ru film, which needn't be at equilibrium, one impurity that segregates in our calculation wasn't enriched at the boundaries (Wang and co-workers). Nothing checks the deepest site or the added volume, and the clean boundaries' energies, which the reports print, failed a check against hot metals, by threefold in W and Mo.", "properties": {"free energy of segregation to the boundaries": {"bar": "unchecked", "least_change_taken_as_resolved": "0.7 eV"}}, "failed": {"a clean boundary's energy": "an error in a change of 0.60 in the logarithm, against a bar of 0.30 and 0.50 for predicting no change"}}, "limits": "Three ordered boundaries stand for a polycrystal's. The sites fill independently, so solutes neither attract nor repel one another, beyond their own images 5 to 10 Å away. Whether the solute would dissolve or precipitate isn't tested. A site is set aside if the boundary rebuilds around it and stays so without the solute. In the small cell one grain can slide about 1 Å towards a solute. Such sites are kept, and their number is rough. A solute with no preference comes out near −0.05 eV, since the sites that are counted can make several monolayers. The boundaries in Ti, hcp Co and Au include twins or other boundaries of low energy, since some that are more general rebuild in the potential. r²SCAN in the DFT code gives hcp Co a fault of −75 mJ/m², against a measured 27 (Korner 1983), and magnetises Pd, which is held nonmagnetic here. The causes are unchecked. A solute with spin starts from one state in each cell, and no lower one is sought. In test cells of non-magnetic metals, of which only Cu's had a grain boundary, other starts lowered none by more than 0.13 eV, except Co in Au (0.7 eV). At the twist boundaries of Ti and hcp Co, the k-mesh lacks some of the cell's symmetry along its long axis, which the DFT code may warn of. The effect wasn't measured.", "values": [{"property": "volume that one dissolved atom adds", "value": 3.405, "unit": "Å³"}, {"property": "free energy of segregation to the boundaries", "value": -0.231, "unit": "eV"}, {"property": "segregation energy at the deepest site that was calculated", "value": -0.368, "unit": "eV"}], "free_energy_of_segregation_eV_by_kelvin": {"400": -0.25, "500": -0.235, "600": -0.231, "700": -0.232, "800": -0.237, "900": -0.245}, "report": "Ti is hcp here, with a = 2.935 Å, c = 4.637 Å and a bulk modulus of 118 GPa.\nIn the grain, Sn (in place of one Ti, 12 neighbours at 2.91–2.95 Å and the next at 4.16) changes the volume by +3.41 Å³, or +20% of one Ti atom's. The learned potential PET-MAD relaxed that cell, and r²SCAN relaxed it further.\nThe energy to move one Sn from the grain to each site, without vibrations, so that a negative one attracts it. The learned potential PET-MAD picked and first relaxed these sites, and r²SCAN in the DFT code relaxed them further wherever its forces asked for that. A site's number names a place in that clean boundary, and is the same for every solute in this metal. Its count can take in other sites that are nearly alike.\n  Σ13(31-40) tilt, clean 0.84 J/m² at 0 K:\n    -0.03 eV, counted as 2.0 sites/nm² (in place of one Ti, 0.0 Å from site 17, 12 neighbours at 2.78–3.05 Å and the next at 4.10)\n    +0.05 eV, counted as 2.0 sites/nm² (in place of one Ti, 0.1 Å from site 10, 12 neighbours at 2.78–3.16 Å and the next at 4.07)\n    +0.09 eV, counted as 2.0 sites/nm² (in place of one Ti, 0.1 Å from site 16, 12 neighbours at 2.77–3.01 Å and the next at 4.06)\n  (10-11) twin, clean 0.12 J/m² at 0 K:\n    -0.03 eV, counted as 12.9 sites/nm² (in place of one Ti, 0.0 Å from site 8, with like sites only 2.88 Å apart, 12 neighbours at 2.86–2.98 Å and the next at 4.14)\n    -0.01 eV, counted as 25.8 sites/nm² (in place of one Ti, 0.0 Å from site 8, with like sites only 2.86 Å apart, 12 neighbours at 2.87–2.95 Å and the next at 4.15)\n    +0.02 eV, counted as 6.4 sites/nm² (in place of one Ti, 0.1 Å from site 1, with like sites only 2.94 Å apart, 13 neighbours at 2.81–3.09 Å and the next at 4.13)\n    Sites set aside, since the metal stayed rebuilt in the potential once the solute was gone: 1.\n  Σ7(0001) twist, clean 0.39 J/m² at 0 K:\n    -0.37 eV, counted as 11.5 sites/nm² (in place of one Ti, 0.1 Å from site 3, with like sites only 2.95 Å apart, 12 neighbours at 2.83–3.03 Å and the next at 4.03)\n    -0.09 eV, counted as 3.8 sites/nm² (in place of one Ti, 0.0 Å from site 7, with like sites only 2.86 Å apart, 12 neighbours at 2.91–2.96 Å and the next at 4.13)\n    -0.09 eV, counted as 15.3 sites/nm² (in place of one Ti, 0.0 Å from site 6, with like sites only 2.92 Å apart, 12 neighbours at 2.85–3.00 Å and the next at 4.14)\nTo the three boundaries together, at 600 K and a quarter of a monolayer, the free energy of segregation is -0.23 eV. It would be -0.23 without the vibrations and thermal expansion, which are the learned potential's, on the structures that it relaxed.\nThe isotherm gives every solute a lone atom's energy, even on neighbouring sites. If only every second one could fill where like sites are marked as close, and no site but those listed, the free energy would be -0.16 eV.", "cells": [{"cell": "clean grain", "k_mesh": [5, 5, 4], "energy_eV": -240419.26746947475, "stress_GPa": [[-0.0823, -0.0, 0.0], [-0.0, -0.0823, 0.0], [0.0, 0.0, -0.0944]], "total_site_moment_bohr_magnetons": 0.0, "start_made_by": "the ideal lattice", "start_angstrom": {"symbols": ["Ti", "Ti", "Ti", "Ti", "Ti", "Ti", "Ti", "Ti", "Ti", "Ti", "Ti", "Ti", "Ti", "Ti", "Ti", "Ti", "Ti", "Ti", "Ti", "Ti", "Ti", "Ti", "Ti", "Ti", "Ti", "Ti", "Ti", "Ti", "Ti", "Ti", "Ti", "Ti", "Ti", "Ti", "Ti", "Ti", "Ti", "Ti", "Ti", "Ti", "Ti", "Ti", "Ti", "Ti", "Ti", "Ti", "Ti", "Ti", "Ti", "Ti", "Ti", "Ti", "Ti", "Ti", "Ti", "Ti", "Ti", "Ti", "Ti", "Ti", "Ti", "Ti", "Ti", "Ti", "Ti", "Ti", "Ti", "Ti", "Ti", "Ti", "Ti", "Ti", "Ti", "Ti", "Ti", "Ti", "Ti", "Ti", "Ti", "Ti", "Ti", "Ti", "Ti", "Ti", "Ti", "Ti", "Ti", "Ti", "Ti", "Ti", "Ti", "Ti", "Ti", "Ti", "Ti", "Ti"], "cell": [[11.7404, 0.0, 0.0], [-5.8702, 10.167485, 0.0], [0.0, 0.0, 13.9107]], "positions": [[0.0, 0.0, 0.0], [0.0, 1.694581, 2.31845], [0.0, 0.0, 4.6369], [0.0, 1.694581, 6.95535], [0.0, 0.0, 9.2738], [0.0, 1.694581, 11.59225], [-1.46755, 2.541871, 0.0], [-1.46755, 4.236452, 2.31845], [-1.46755, 2.541871, 4.6369], [-1.46755, 4.236452, 6.95535], [-1.46755, 2.541871, 9.2738], [-1.46755, 4.236452, 11.59225], [-2.9351, 5.083742, 0.0], [-2.9351, 6.778323, 2.31845], [-2.9351, 5.083742, 4.6369], [-2.9351, 6.778323, 6.95535], [-2.9351, 5.083742, 9.2738], [-2.9351, 6.778323, 11.59225], [-4.40265, 7.625613, 0.0], [-4.40265, 9.320194, 2.31845], [-4.40265, 7.625613, 4.6369], [-4.40265, 9.320194, 6.95535], [-4.40265, 7.625613, 9.2738], [-4.40265, 9.320194, 11.59225], [2.9351, 0.0, 0.0], [2.9351, 1.694581, 2.31845], [2.9351, 0.0, 4.6369], [2.9351, 1.694581, 6.95535], [2.9351, 0.0, 9.2738], [2.9351, 1.694581, 11.59225], [1.46755, 2.541871, 0.0], [1.46755, 4.236452, 2.31845], [1.46755, 2.541871, 4.6369], [1.46755, 4.236452, 6.95535], [1.46755, 2.541871, 9.2738], [1.46755, 4.236452, 11.59225], [0.0, 5.083742, 0.0], [0.0, 6.778323, 2.31845], [0.0, 5.083742, 4.6369], [0.0, 6.778323, 6.95535], [0.0, 5.083742, 9.2738], [0.0, 6.778323, 11.59225], [-1.46755, 7.625613, 0.0], [-1.46755, 9.320194, 2.31845], [-1.46755, 7.625613, 4.6369], [-1.46755, 9.320194, 6.95535], [-1.46755, 7.625613, 9.2738], [-1.46755, 9.320194, 11.59225], [5.8702, 0.0, 0.0], [5.8702, 1.694581, 2.31845], [5.8702, 0.0, 4.6369], [5.8702, 1.694581, 6.95535], [5.8702, 0.0, 9.2738], [5.8702, 1.694581, 11.59225], [4.40265, 2.541871, 0.0], [4.40265, 4.236452, 2.31845], [4.40265, 2.541871, 4.6369], [4.40265, 4.236452, 6.95535], [4.40265, 2.541871, 9.2738], [4.40265, 4.236452, 11.59225], [2.9351, 5.083742, 0.0], [2.9351, 6.778323, 2.31845], [2.9351, 5.083742, 4.6369], [2.9351, 6.778323, 6.95535], [2.9351, 5.083742, 9.2738], [2.9351, 6.778323, 11.59225], [1.46755, 7.625613, 0.0], [1.46755, 9.320194, 2.31845], [1.46755, 7.625613, 4.6369], [1.46755, 9.320194, 6.95535], [1.46755, 7.625613, 9.2738], [1.46755, 9.320194, 11.59225], [8.8053, 0.0, 0.0], [8.8053, 1.694581, 2.31845], [8.8053, 0.0, 4.6369], [8.8053, 1.694581, 6.95535], [8.8053, 0.0, 9.2738], [8.8053, 1.694581, 11.59225], [7.33775, 2.541871, 0.0], [7.33775, 4.236452, 2.31845], [7.33775, 2.541871, 4.6369], [7.33775, 4.236452, 6.95535], [7.33775, 2.541871, 9.2738], [7.33775, 4.236452, 11.59225], [5.8702, 5.083742, 0.0], [5.8702, 6.778323, 2.31845], [5.8702, 5.083742, 4.6369], [5.8702, 6.778323, 6.95535], [5.8702, 5.083742, 9.2738], [5.8702, 6.778323, 11.59225], [4.40265, 7.625613, 0.0], [4.40265, 9.320194, 2.31845], [4.40265, 7.625613, 4.6369], [4.40265, 9.320194, 6.95535], [4.40265, 7.625613, 9.2738], [4.40265, 9.320194, 11.59225]]}, "relaxed_by_dft_angstrom": {"symbols": ["Ti", "Ti", "Ti", "Ti", "Ti", "Ti", "Ti", "Ti", "Ti", "Ti", "Ti", "Ti", "Ti", "Ti", "Ti", "Ti", "Ti", "Ti", "Ti", "Ti", "Ti", "Ti", "Ti", "Ti", "Ti", "Ti", "Ti", "Ti", "Ti", "Ti", "Ti", "Ti", "Ti", "Ti", "Ti", "Ti", "Ti", "Ti", "Ti", "Ti", "Ti", "Ti", "Ti", "Ti", "Ti", "Ti", "Ti", "Ti", "Ti", "Ti", "Ti", "Ti", "Ti", "Ti", "Ti", "Ti", "Ti", "Ti", "Ti", "Ti", "Ti", "Ti", "Ti", "Ti", "Ti", "Ti", "Ti", "Ti", "Ti", "Ti", "Ti", "Ti", "Ti", "Ti", "Ti", "Ti", "Ti", "Ti", "Ti", "Ti", "Ti", "Ti", "Ti", "Ti", "Ti", "Ti", "Ti", "Ti", "Ti", "Ti", "Ti", "Ti", "Ti", "Ti", "Ti", "Ti"], "cell": [[11.7404, 0.0, 0.0], [-5.8702, 10.167485, 0.0], [0.0, 0.0, 13.9107]], "positions": [[-0.0, -0.0, -0.0], [0.0, 1.694581, 2.31845], [-0.0, -0.0, 4.6369], [0.0, 1.694581, 6.95535], [-0.0, -0.0, 9.2738], [0.0, 1.694581, 11.59225], [-1.46755, 2.541871, -0.0], [-1.46755, 4.236452, 2.31845], [-1.46755, 2.541871, 4.6369], [-1.46755, 4.236452, 6.95535], [-1.46755, 2.541871, 9.2738], [-1.46755, 4.236452, 11.59225], [-2.9351, 5.083742, -0.0], [-2.9351, 6.778323, 2.31845], [-2.9351, 5.083742, 4.6369], [-2.9351, 6.778323, 6.95535], [-2.9351, 5.083742, 9.2738], [-2.9351, 6.778323, 11.59225], [-4.40265, 7.625613, -0.0], [-4.40265, 9.320194, 2.31845], [-4.40265, 7.625613, 4.6369], [-4.40265, 9.320194, 6.95535], [-4.40265, 7.625613, 9.2738], [-4.40265, 9.320194, 11.59225], [2.9351, -0.0, -0.0], [2.9351, 1.694581, 2.31845], [2.9351, -0.0, 4.6369], [2.9351, 1.694581, 6.95535], [2.9351, -0.0, 9.2738], [2.9351, 1.694581, 11.59225], [1.46755, 2.541871, -0.0], [1.46755, 4.236452, 2.31845], [1.46755, 2.541871, 4.6369], [1.46755, 4.236452, 6.95535], [1.46755, 2.541871, 9.2738], [1.46755, 4.236452, 11.59225], [-0.0, 5.083742, -0.0], [-0.0, 6.778323, 2.31845], [-0.0, 5.083742, 4.6369], [-0.0, 6.778323, 6.95535], [-0.0, 5.083742, 9.2738], [-0.0, 6.778323, 11.59225], [-1.46755, 7.625613, -0.0], [-1.46755, 9.320194, 2.31845], [-1.46755, 7.625613, 4.6369], [-1.46755, 9.320194, 6.95535], [-1.46755, 7.625613, 9.2738], [-1.46755, 9.320194, 11.59225], [5.8702, -0.0, -0.0], [5.8702, 1.694581, 2.31845], [5.8702, -0.0, 4.6369], [5.8702, 1.694581, 6.95535], [5.8702, -0.0, 9.2738], [5.8702, 1.694581, 11.59225], [4.40265, 2.541871, -0.0], [4.40265, 4.236452, 2.31845], [4.40265, 2.541871, 4.6369], [4.40265, 4.236452, 6.95535], [4.40265, 2.541871, 9.2738], [4.40265, 4.236452, 11.59225], [2.9351, 5.083742, -0.0], [2.9351, 6.778323, 2.31845], [2.9351, 5.083742, 4.6369], [2.9351, 6.778323, 6.95535], [2.9351, 5.083742, 9.2738], [2.9351, 6.778323, 11.59225], [1.46755, 7.625613, -0.0], [1.46755, 9.320194, 2.31845], [1.46755, 7.625613, 4.6369], [1.46755, 9.320194, 6.95535], [1.46755, 7.625613, 9.2738], [1.46755, 9.320194, 11.59225], [8.8053, -0.0, -0.0], [8.8053, 1.694581, 2.31845], [8.8053, -0.0, 4.6369], [8.8053, 1.694581, 6.95535], [8.8053, -0.0, 9.2738], [8.8053, 1.694581, 11.59225], [7.33775, 2.541871, -0.0], [7.33775, 4.236452, 2.31845], [7.33775, 2.541871, 4.6369], [7.33775, 4.236452, 6.95535], [7.33775, 2.541871, 9.2738], [7.33775, 4.236452, 11.59225], [5.8702, 5.083742, -0.0], [5.8702, 6.778323, 2.31845], [5.8702, 5.083742, 4.6369], [5.8702, 6.778323, 6.95535], [5.8702, 5.083742, 9.2738], [5.8702, 6.778323, 11.59225], [4.40265, 7.625613, -0.0], [4.40265, 9.320194, 2.31845], [4.40265, 7.625613, 4.6369], [4.40265, 9.320194, 6.95535], [4.40265, 7.625613, 9.2738], [4.40265, 9.320194, 11.59225]]}}, {"cell": "grain with one Sn", "site": "in place of one Ti, 12 neighbours at 2.91–2.95 Å and the next at 4.16", "energy_from_the_grain_eV": 0.0, "k_mesh": [5, 5, 4], "energy_eV": -243954.54892041572, "stress_GPa": [[-0.2401, -0.0, -0.0], [-0.0, -0.2401, -0.0], [-0.0, -0.0, -0.5017]], "total_site_moment_bohr_magnetons": 0.0, "start_made_by": "relaxation in the learned potential PET-MAD", "start_angstrom": {"symbols": ["Sn", "Ti", "Ti", "Ti", "Ti", "Ti", "Ti", "Ti", "Ti", "Ti", "Ti", "Ti", "Ti", "Ti", "Ti", "Ti", "Ti", "Ti", "Ti", "Ti", "Ti", "Ti", "Ti", "Ti", "Ti", "Ti", "Ti", "Ti", "Ti", "Ti", "Ti", "Ti", "Ti", "Ti", "Ti", "Ti", "Ti", "Ti", "Ti", "Ti", "Ti", "Ti", "Ti", "Ti", "Ti", "Ti", "Ti", "Ti", "Ti", "Ti", "Ti", "Ti", "Ti", "Ti", "Ti", "Ti", "Ti", "Ti", "Ti", "Ti", "Ti", "Ti", "Ti", "Ti", "Ti", "Ti", "Ti", "Ti", "Ti", "Ti", "Ti", "Ti", "Ti", "Ti", "Ti", "Ti", "Ti", "Ti", "Ti", "Ti", "Ti", "Ti", "Ti", "Ti", "Ti", "Ti", "Ti", "Ti", "Ti", "Ti", "Ti", "Ti", "Ti", "Ti", "Ti", "Ti"], "cell": [[11.7404, 0.0, 0.0], [-5.8702, 10.167485, 0.0], [0.0, 0.0, 13.9107]], "positions": [[0.000944, 0.003896, 0.004883], [0.000944, 1.705031, 2.342845], [0.000944, 0.003896, 4.613405], [0.000944, 1.693787, 6.960233], [0.000944, 0.003896, 9.307061], [0.000944, 1.705031, 11.577621], [-1.510794, 2.536631, 0.004883], [-1.464083, 4.228996, 2.321736], [-1.463093, 2.546739, 4.647535], [-1.463934, 4.243794, 6.960233], [-1.463093, 2.546739, 9.272931], [-1.464083, 4.228996, 11.59873], [-2.919504, 5.096098, 0.004883], [-2.942726, 6.79008, 2.321736], [-2.937302, 5.085822, 4.63901], [-2.929836, 6.782811, 6.960233], [-2.937302, 5.085822, 9.281456], [-2.942726, 6.79008, 11.59873], [-4.431712, 7.59581, 0.004883], [-4.39603, 9.320814, 2.342845], [-4.399108, 7.632066, 4.647535], [-4.405767, 9.326436, 6.960233], [-4.399108, 7.632066, 9.272931], [-4.39603, 9.320814, 11.577621], [2.950226, 0.046732, 0.004883], [2.963161, 1.714133, 2.355382], [2.935129, 0.000368, 4.647535], [2.936803, 1.698915, 6.960233], [2.935129, 0.000368, 9.272931], [2.963161, 1.714133, 11.565085], [1.512682, 2.536631, 0.004883], [1.465971, 4.228996, 2.321736], [1.464981, 2.546739, 4.647535], [1.465822, 4.243794, 6.960233], [1.464981, 2.546739, 9.272931], [1.465971, 4.228996, 11.59873], [0.000944, 5.050685, 0.004883], [0.000944, 6.782219, 2.301926], [0.000944, 5.089837, 4.63541], [0.000944, 6.782219, 6.960233], [0.000944, 5.089837, 9.285056], [0.000944, 6.782219, 11.61854], [-1.498609, 7.647987, 0.004883], [-1.477699, 9.327582, 2.321736], [-1.464702, 7.628411, 4.63541], [-1.464958, 9.320054, 6.960233], [-1.464702, 7.628411, 9.285056], [-1.477699, 9.327582, 11.59873], [5.871144, -0.013022, 0.004883], [5.871144, 1.699186, 2.317491], [5.871144, 0.007529, 4.63901], [5.871144, 1.694246, 6.960233], [5.871144, 0.007529, 9.281456], [5.871144, 1.699186, 11.602975], [4.392946, 2.53962, 0.004883], [4.404208, 4.239994, 2.317491], [4.410332, 2.549658, 4.650374], [4.39993, 4.242464, 6.960233], [4.410332, 2.549658, 9.270092], [4.404208, 4.239994, 11.602975], [2.921392, 5.096098, 0.004883], [2.944614, 6.79008, 2.321736], [2.939191, 5.085822, 4.63901], [2.931724, 6.782811, 6.960233], [2.939191, 5.085822, 9.281456], [2.944614, 6.79008, 11.59873], [1.500497, 7.647987, 0.004883], [1.479587, 9.327582, 2.321736], [1.466591, 7.628411, 4.63541], [1.466846, 9.320054, 6.960233], [1.466591, 7.628411, 9.285056], [1.479587, 9.327582, 11.59873], [8.792062, 0.046732, 0.004883], [8.779128, 1.714133, 2.355382], [8.807159, 0.000368, 4.647535], [8.805485, 1.698915, 6.960233], [8.807159, 0.000368, 9.272931], [8.779128, 1.714133, 11.565085], [7.349342, 2.53962, 0.004883], [7.33808, 4.239994, 2.317491], [7.331956, 2.549658, 4.650374], [7.342359, 4.242464, 6.960233], [7.331956, 2.549658, 9.270092], [7.33808, 4.239994, 11.602975], [5.871144, 5.099934, 0.004883], [5.871144, 6.750908, 2.355382], [5.871144, 5.079858, 4.650374], [5.871144, 6.781343, 6.960233], [5.871144, 5.079858, 9.270092], [5.871144, 6.750908, 11.565085], [4.433601, 7.59581, 0.004883], [4.397918, 9.320814, 2.342845], [4.400996, 7.632066, 4.647535], [4.407656, 9.326436, 6.960233], [4.400996, 7.632066, 9.272931], [4.397918, 9.320814, 11.577621]]}, "relaxed_by_dft_angstrom": {"symbols": ["Sn", "Ti", "Ti", "Ti", "Ti", "Ti", "Ti", "Ti", "Ti", "Ti", "Ti", "Ti", "Ti", "Ti", "Ti", "Ti", "Ti", "Ti", "Ti", "Ti", "Ti", "Ti", "Ti", "Ti", "Ti", "Ti", "Ti", "Ti", "Ti", "Ti", "Ti", "Ti", "Ti", "Ti", "Ti", "Ti", "Ti", "Ti", "Ti", "Ti", "Ti", "Ti", "Ti", "Ti", "Ti", "Ti", "Ti", "Ti", "Ti", "Ti", "Ti", "Ti", "Ti", "Ti", "Ti", "Ti", "Ti", "Ti", "Ti", "Ti", "Ti", "Ti", "Ti", "Ti", "Ti", "Ti", "Ti", "Ti", "Ti", "Ti", "Ti", "Ti", "Ti", "Ti", "Ti", "Ti", "Ti", "Ti", "Ti", "Ti", "Ti", "Ti", "Ti", "Ti", "Ti", "Ti", "Ti", "Ti", "Ti", "Ti", "Ti", "Ti", "Ti", "Ti", "Ti", "Ti"], "cell": [[11.7404, 0.0, 0.0], [-5.8702, 10.167485, 0.0], [0.0, 0.0, 13.9107]], "positions": [[0.000944, 0.003896, 0.004883], [0.000944, 1.70845, 2.359509], [0.000944, 0.003896, 4.618236], [0.000944, 1.692193, 6.960233], [0.000944, 0.003896, 9.30223], [0.000944, 1.70845, 11.560957], [-1.49474, 2.542658, 0.004883], [-1.469846, 4.233572, 2.329438], [-1.462937, 2.546959, 4.647905], [-1.465758, 4.244898, 6.960233], [-1.462937, 2.546959, 9.272561], [-1.469846, 4.233572, 11.591028], [-2.929016, 5.090606, 0.004883], [-2.941645, 6.782801, 2.329438], [-2.937737, 5.085571, 4.641604], [-2.929792, 6.780679, 6.960233], [-2.937737, 5.085571, 9.278862], [-2.941645, 6.782801, 11.591028], [-4.418466, 7.6067, 0.004883], [-4.393069, 9.319104, 2.359509], [-4.39884, 7.632091, 4.647905], [-4.407148, 9.327233, 6.960233], [-4.39884, 7.632091, 9.272561], [-4.393069, 9.319104, 11.560957], [2.947419, 0.029816, 0.004883], [2.972092, 1.719289, 2.356095], [2.935242, 0.000123, 4.647905], [2.932813, 1.696612, 6.960233], [2.935242, 0.000123, 9.272561], [2.972092, 1.719289, 11.564371], [1.496628, 2.542658, 0.004883], [1.471735, 4.233572, 2.329438], [1.464826, 2.546959, 4.647905], [1.467646, 4.244898, 6.960233], [1.464826, 2.546959, 9.272561], [1.471735, 4.233572, 11.591028], [0.000944, 5.075014, 0.004883], [0.000944, 6.782219, 2.306981], [0.000944, 5.091803, 4.637663], [0.000944, 6.782219, 6.960233], [0.000944, 5.091803, 9.282803], [0.000944, 6.782219, 11.613485], [-1.477539, 7.635822, 0.004883], [-1.470854, 9.330285, 2.329438], [-1.462999, 7.627428, 4.637663], [-1.46309, 9.321082, 6.960233], [-1.462999, 7.627428, 9.282803], [-1.470854, 9.330285, 11.591028], [5.871144, -0.002039, 0.004883], [5.871144, 1.708448, 2.325696], [5.871144, 0.008031, 4.641604], [5.871144, 1.692723, 6.960233], [5.871144, 0.008031, 9.278862], [5.871144, 1.708448, 11.59477], [4.414841, 2.552261, 0.004883], [4.412229, 4.235363, 2.325696], [4.409166, 2.548984, 4.655099], [4.398611, 4.243225, 6.960233], [4.409166, 2.548984, 9.265367], [4.412229, 4.235363, 11.59477], [2.930905, 5.090606, 0.004883], [2.943533, 6.782801, 2.329438], [2.939625, 5.085571, 4.641604], [2.93168, 6.780679, 6.960233], [2.939625, 5.085571, 9.278862], [2.943533, 6.782801, 11.591028], [1.479427, 7.635822, 0.004883], [1.472743, 9.330285, 2.329438], [1.464887, 7.627428, 4.637663], [1.464978, 9.321082, 6.960233], [1.464887, 7.627428, 9.282803], [1.472743, 9.330285, 11.591028], [8.79487, 0.029816, 0.004883], [8.770196, 1.719289, 2.356095], [8.807047, 0.000123, 4.647905], [8.809475, 1.696612, 6.960233], [8.807047, 0.000123, 9.272561], [8.770196, 1.719289, 11.564371], [7.327448, 2.552261, 0.004883], [7.330059, 4.235363, 2.325696], [7.333123, 2.548984, 4.655099], [7.343677, 4.243225, 6.960233], [7.333123, 2.548984, 9.265367], [7.330059, 4.235363, 11.59477], [5.871144, 5.074652, 0.004883], [5.871144, 6.740595, 2.356095], [5.871144, 5.081205, 4.655099], [5.871144, 6.78595, 6.960233], [5.871144, 5.081205, 9.265367], [5.871144, 6.740595, 11.564371], [4.420354, 7.6067, 0.004883], [4.394958, 9.319104, 2.359509], [4.400728, 7.632091, 4.647905], [4.409036, 9.327233, 6.960233], [4.400728, 7.632091, 9.272561], [4.394958, 9.319104, 11.560957]]}}, {"cell": "clean Σ13(31-40) tilt boundary", "k_mesh": [4, 3, 2], "energy_eV": -280478.9120762817, "stress_GPa": [[-3.136, -0.0759, -0.1435], [-0.0759, -0.3206, -0.0244], [-0.1435, -0.0244, -0.8672]], "total_site_moment_bohr_magnetons": 0.0, "start_made_by": "relaxation in the learned potential PET-MAD", "start_angstrom": {"symbols": ["Ti", "Ti", "Ti", "Ti", "Ti", "Ti", "Ti", "Ti", "Ti", "Ti", "Ti", "Ti", "Ti", "Ti", "Ti", "Ti", "Ti", "Ti", "Ti", "Ti", "Ti", "Ti", "Ti", "Ti", "Ti", "Ti", "Ti", "Ti", "Ti", "Ti", "Ti", "Ti", "Ti", "Ti", "Ti", "Ti", "Ti", "Ti", "Ti", "Ti", "Ti", "Ti", "Ti", "Ti", "Ti", "Ti", "Ti", "Ti", "Ti", "Ti", "Ti", "Ti", "Ti", "Ti", "Ti", "Ti", "Ti", "Ti", "Ti", "Ti", "Ti", "Ti", "Ti", "Ti", "Ti", "Ti", "Ti", "Ti", "Ti", "Ti", "Ti", "Ti", "Ti", "Ti", "Ti", "Ti", "Ti", "Ti", "Ti", "Ti", "Ti", "Ti", "Ti", "Ti", "Ti", "Ti", "Ti", "Ti", "Ti", "Ti", "Ti", "Ti", "Ti", "Ti", "Ti", "Ti", "Ti", "Ti", "Ti", "Ti", "Ti", "Ti", "Ti", "Ti", "Ti", "Ti", "Ti", "Ti", "Ti", "Ti", "Ti", "Ti"], "cell": [[9.2738, 0.0, 0.0], [0.0, 10.582654, 0.0], [2.086605, -4.938572, 19.524311]], "positions": [[8.28454, 0.054344, 15.128377], [10.50137, 6.194177, 14.885966], [7.538523, 2.852863, 15.818952], [10.363365, -1.494287, 15.483573], [8.005874, 5.680644, 16.382661], [10.213457, 1.228113, 16.4364], [7.984972, -2.030272, 17.153544], [10.044853, 4.093215, 16.814181], [7.900077, 0.761094, 18.014877], [10.309619, -3.689929, 17.655989], [7.80404, 3.67524, 18.53224], [10.24223, -0.876169, 18.376243], [7.956606, -4.107916, 19.294708], [10.191912, 2.090138, 19.084585], [1.199149, 3.616692, 0.462917], [3.434455, 9.814746, 0.252795], [1.148831, 6.582999, 1.17126], [3.587021, 2.03159, 1.015263], [1.081442, 9.396759, 1.891513], [3.490984, 4.945736, 1.532626], [1.346208, 1.613615, 2.733321], [3.40609, 7.737102, 2.393959], [1.177604, 4.478717, 3.111103], [3.385187, 0.026186, 3.164842], [1.027696, 7.201117, 4.06393], [3.852539, 2.853967, 3.72855], [0.889691, -0.487348, 4.661536], [3.106521, 5.652486, 4.419126], [9.22433, 2.667513, 14.161333], [3.19349, -2.632634, 14.402546], [8.777668, 5.357126, 13.477312], [1.925109, 0.89383, 13.749151], [9.54044, -2.452385, 12.815077], [2.073404, 3.833525, 13.125368], [9.078475, 0.382243, 12.218897], [2.203842, 6.518549, 12.106542], [9.113709, 3.333952, 11.418415], [2.378839, -1.214925, 11.834881], [9.151986, 6.068601, 10.530876], [2.144233, 1.670867, 11.042547], [9.231581, -1.655996, 10.125378], [2.240914, 4.457767, 10.149531], [9.150147, 1.249063, 9.397972], [2.15948, 7.362826, 9.422124], [9.246828, 4.035963, 8.504955], [2.239075, -0.361771, 9.016626], [9.012222, 6.921755, 7.712621], [2.277352, 2.372878, 8.129088], [9.187219, -0.811719, 7.44096], [2.312587, 5.324586, 7.328606], [9.317657, 1.873305, 6.422135], [1.850622, 8.159215, 6.732426], [9.465952, 4.813, 5.798351], [2.613393, 0.349703, 6.07019], [8.197571, 8.339464, 5.144956], [2.166732, 3.039317, 5.38617], [3.64764, 0.054344, 15.128377], [5.86447, 6.194177, 14.885966], [2.901623, 2.852863, 15.818952], [5.726465, -1.494287, 15.483573], [3.368974, 5.680644, 16.382661], [5.576557, 1.228113, 16.4364], [3.348072, -2.030272, 17.153544], [5.407953, 4.093215, 16.814181], [3.263177, 0.761094, 18.014877], [5.672719, -3.689929, 17.655989], [3.16714, 3.67524, 18.53224], [5.60533, -0.876169, 18.376243], [3.319706, -4.107916, 19.294708], [5.555012, 2.090138, 19.084585], [5.836049, 3.616692, 0.462917], [8.071355, 9.814746, 0.252795], [5.785731, 6.582999, 1.17126], [8.223921, 2.03159, 1.015263], [5.718342, 9.396759, 1.891513], [8.127884, 4.945736, 1.532626], [5.983108, 1.613615, 2.733321], [8.04299, 7.737102, 2.393959], [5.814504, 4.478717, 3.111103], [8.022087, 0.026186, 3.164842], [5.664596, 7.201117, 4.06393], [8.489439, 2.853967, 3.72855], [5.526591, -0.487348, 4.661536], [7.743421, 5.652486, 4.419126], [4.58743, 2.667513, 14.161333], [7.83039, -2.632634, 14.402546], [4.140768, 5.357126, 13.477312], [6.562009, 0.89383, 13.749151], [4.90354, -2.452385, 12.815077], [6.710304, 3.833525, 13.125368], [4.441575, 0.382243, 12.218897], [6.840742, 6.518549, 12.106542], [4.476809, 3.333952, 11.418415], [7.015739, -1.214925, 11.834881], [4.515086, 6.068601, 10.530876], [6.781133, 1.670867, 11.042547], [4.594681, -1.655996, 10.125378], [6.877814, 4.457767, 10.149531], [4.513247, 1.249063, 9.397972], [6.79638, 7.362826, 9.422124], [4.609928, 4.035963, 8.504955], [6.875975, -0.361771, 9.016626], [4.375322, 6.921755, 7.712621], [6.914252, 2.372878, 8.129088], [4.550319, -0.811719, 7.44096], [6.949487, 5.324586, 7.328606], [4.680757, 1.873305, 6.422135], [6.487522, 8.159215, 6.732426], [4.829052, 4.813, 5.798351], [7.250293, 0.349703, 6.07019], [3.560671, 8.339464, 5.144956], [6.803632, 3.039317, 5.38617]]}, "relaxed_by_dft_angstrom": {"symbols": ["Ti", "Ti", "Ti", "Ti", "Ti", "Ti", "Ti", "Ti", "Ti", "Ti", "Ti", "Ti", "Ti", "Ti", "Ti", "Ti", "Ti", "Ti", "Ti", "Ti", "Ti", "Ti", "Ti", "Ti", "Ti", "Ti", "Ti", "Ti", "Ti", "Ti", "Ti", "Ti", "Ti", "Ti", "Ti", "Ti", "Ti", "Ti", "Ti", "Ti", "Ti", "Ti", "Ti", "Ti", "Ti", "Ti", "Ti", "Ti", "Ti", "Ti", "Ti", "Ti", "Ti", "Ti", "Ti", "Ti", "Ti", "Ti", "Ti", "Ti", "Ti", "Ti", "Ti", "Ti", "Ti", "Ti", "Ti", "Ti", "Ti", "Ti", "Ti", "Ti", "Ti", "Ti", "Ti", "Ti", "Ti", "Ti", "Ti", "Ti", "Ti", "Ti", "Ti", "Ti", "Ti", "Ti", "Ti", "Ti", "Ti", "Ti", "Ti", "Ti", "Ti", "Ti", "Ti", "Ti", "Ti", "Ti", "Ti", "Ti", "Ti", "Ti", "Ti", "Ti", "Ti", "Ti", "Ti", "Ti", "Ti", "Ti", "Ti", "Ti"], "cell": [[9.2738, 0.0, 0.0], [0.0, 10.582654, 0.0], [2.086605, -4.938572, 19.524311]], "positions": [[8.266245, -0.003844, 15.125327], [10.488684, 6.119645, 14.911225], [7.601742, 2.863128, 15.837667], [10.343627, -1.551484, 15.533203], [7.991599, 5.681297, 16.443662], [10.244124, 1.194685, 16.413109], [7.950306, -2.040427, 17.19225], [10.093816, 4.073308, 16.882448], [7.910004, 0.767075, 17.980974], [10.285554, -3.683872, 17.661337], [7.833141, 3.657098, 18.557568], [10.222191, -0.878294, 18.394464], [7.947344, -4.088056, 19.29952], [10.214422, 2.043683, 19.083473], [1.176639, 3.663147, 0.464029], [3.443718, 9.794886, 0.247982], [1.16887, 6.585124, 1.153038], [3.55792, 2.049732, 0.989935], [1.105507, 9.390702, 1.886165], [3.481057, 4.939755, 1.566528], [1.297245, 1.633522, 2.665054], [3.440755, 7.747257, 2.355253], [1.146937, 4.512145, 3.134393], [3.399462, 0.025533, 3.103841], [1.047434, 7.258314, 4.0143], [3.789319, 2.843702, 3.709835], [0.902377, -0.412815, 4.636277], [3.124816, 5.710673, 4.422176], [9.23041, 2.62554, 14.116963], [3.206888, -2.692462, 14.452464], [8.82481, 5.311663, 13.444288], [1.936064, 0.812288, 13.72427], [9.512648, -2.419723, 12.813399], [2.11737, 3.764682, 13.100728], [9.10428, 0.410212, 12.159538], [2.169004, 6.491472, 12.125931], [9.143169, 3.333716, 11.389454], [2.366476, -1.235673, 11.780823], [9.128286, 6.096689, 10.534258], [2.159727, 1.670412, 11.020416], [9.245279, -1.649528, 10.119512], [2.241889, 4.450624, 10.15898], [9.149172, 1.256206, 9.388523], [2.145783, 7.356358, 9.427991], [9.231334, 4.036418, 8.527087], [2.262776, -0.389859, 9.013244], [9.024585, 6.942502, 7.76668], [2.247892, 2.373114, 8.158049], [9.222057, -0.784643, 7.421572], [2.286781, 5.296618, 7.387965], [9.273691, 1.942148, 6.446775], [1.878413, 8.126553, 6.734103], [9.454997, 4.894541, 5.823233], [2.566251, 0.395167, 6.103214], [8.184173, 8.399292, 5.095038], [2.160651, 3.08129, 5.43054], [3.629345, -0.003844, 15.125327], [5.851784, 6.119645, 14.911225], [2.964842, 2.863128, 15.837667], [5.706727, -1.551484, 15.533203], [3.354699, 5.681297, 16.443662], [5.607224, 1.194685, 16.413109], [3.313406, -2.040427, 17.19225], [5.456916, 4.073308, 16.882448], [3.273104, 0.767075, 17.980974], [5.648654, -3.683872, 17.661337], [3.196241, 3.657098, 18.557568], [5.585291, -0.878294, 18.394464], [3.310444, -4.088056, 19.29952], [5.577522, 2.043683, 19.083473], [5.813539, 3.663147, 0.464029], [8.080618, 9.794886, 0.247982], [5.80577, 6.585124, 1.153038], [8.19482, 2.049732, 0.989935], [5.742407, 9.390702, 1.886165], [8.117957, 4.939755, 1.566528], [5.934145, 1.633522, 2.665054], [8.077655, 7.747257, 2.355253], [5.783837, 4.512145, 3.134393], [8.036362, 0.025533, 3.103841], [5.684334, 7.258314, 4.0143], [8.426219, 2.843702, 3.709835], [5.539277, -0.412815, 4.636277], [7.761716, 5.710673, 4.422176], [4.59351, 2.62554, 14.116963], [7.843788, -2.692462, 14.452464], [4.18791, 5.311663, 13.444288], [6.572964, 0.812288, 13.72427], [4.875748, -2.419723, 12.813399], [6.75427, 3.764682, 13.100728], [4.46738, 0.410212, 12.159538], [6.805904, 6.491472, 12.125931], [4.506269, 3.333716, 11.389454], [7.003376, -1.235673, 11.780823], [4.491386, 6.096689, 10.534258], [6.796627, 1.670412, 11.020416], [4.608379, -1.649528, 10.119512], [6.878789, 4.450624, 10.15898], [4.512272, 1.256206, 9.388523], [6.782683, 7.356358, 9.427991], [4.594434, 4.036418, 8.527087], [6.899676, -0.389859, 9.013244], [4.387685, 6.942502, 7.76668], [6.884792, 2.373114, 8.158049], [4.585157, -0.784643, 7.421572], [6.923681, 5.296618, 7.387965], [4.636791, 1.942148, 6.446775], [6.515313, 8.126553, 6.734103], [4.818097, 4.894541, 5.823233], [7.203151, 0.395167, 6.103214], [3.547273, 8.399292, 5.095038], [6.797551, 3.08129, 5.43054]]}}, {"cell": "Σ13(31-40) tilt boundary with one Sn", "site": "in place of one Ti, 0.0 Å from site 17, 12 neighbours at 2.78–3.05 Å and the next at 4.10", "energy_from_the_grain_eV": -0.026, "k_mesh": [4, 3, 2], "energy_eV": -284014.21948659926, "stress_GPa": [[-3.4289, -0.0048, -0.2983], [-0.0048, -0.4808, -0.0261], [-0.2983, -0.0261, -1.1157]], "total_site_moment_bohr_magnetons": 0.0, "start_made_by": "relaxation in the learned potential PET-MAD", "start_angstrom": {"symbols": ["Ti", "Ti", "Ti", "Ti", "Sn", "Ti", "Ti", "Ti", "Ti", "Ti", "Ti", "Ti", "Ti", "Ti", "Ti", "Ti", "Ti", "Ti", "Ti", "Ti", "Ti", "Ti", "Ti", "Ti", "Ti", "Ti", "Ti", "Ti", "Ti", "Ti", "Ti", "Ti", "Ti", "Ti", "Ti", "Ti", "Ti", "Ti", "Ti", "Ti", "Ti", "Ti", "Ti", "Ti", "Ti", "Ti", "Ti", "Ti", "Ti", "Ti", "Ti", "Ti", "Ti", "Ti", "Ti", "Ti", "Ti", "Ti", "Ti", "Ti", "Ti", "Ti", "Ti", "Ti", "Ti", "Ti", "Ti", "Ti", "Ti", "Ti", "Ti", "Ti", "Ti", "Ti", "Ti", "Ti", "Ti", "Ti", "Ti", "Ti", "Ti", "Ti", "Ti", "Ti", "Ti", "Ti", "Ti", "Ti", "Ti", "Ti", "Ti", "Ti", "Ti", "Ti", "Ti", "Ti", "Ti", "Ti", "Ti", "Ti", "Ti", "Ti", "Ti", "Ti", "Ti", "Ti", "Ti", "Ti", "Ti", "Ti", "Ti", "Ti"], "cell": [[9.2738, 0.0, 0.0], [0.0, 10.582654, 0.0], [2.086605, -4.938572, 19.524311]], "positions": [[8.262622, 0.010994, 15.133466], [10.469247, 6.137004, 14.939871], [7.680989, 2.916041, 15.782801], [10.361007, -1.501202, 15.511883], [7.973802, 5.762041, 16.497702], [10.244654, 1.245503, 16.402247], [7.945323, -1.974934, 17.182992], [10.201157, 4.095187, 17.012989], [7.920199, 0.820821, 17.976092], [10.317952, -3.646136, 17.711247], [7.877715, 3.684088, 18.602395], [10.225251, -0.848871, 18.378214], [7.965242, -4.108208, 19.333343], [10.238062, 2.068847, 19.101347], [1.183496, 3.661286, 0.441527], [3.457993, 9.815511, 0.291696], [1.18573, 6.579303, 1.162711], [3.567414, 2.062912, 0.987502], [1.13257, 9.36687, 1.932047], [3.493318, 4.944916, 1.561309], [1.297811, 1.618268, 2.65993], [3.456238, 7.73953, 2.372369], [1.156633, 4.49654, 3.126634], [3.411515, 0.031677, 3.126145], [1.054755, 7.236675, 4.031749], [3.798787, 2.844305, 3.712213], [0.910226, -0.421945, 4.653346], [3.135697, 5.698584, 4.421347], [9.206301, 2.544814, 14.033632], [3.196419, -2.680183, 14.453494], [8.743969, 5.282327, 13.504146], [1.954221, 0.818983, 13.703285], [9.495838, -2.458512, 12.836794], [2.084494, 3.78276, 13.109515], [9.105216, 0.362304, 12.158522], [2.139499, 6.473209, 12.136306], [9.137305, 3.333034, 11.365526], [2.351544, -1.246357, 11.777079], [9.110163, 6.074629, 10.554424], [2.145516, 1.661317, 11.021521], [9.236985, -1.677425, 10.125118], [2.235936, 4.450783, 10.150513], [9.14696, 1.234978, 9.379893], [2.135252, 7.339072, 9.433272], [9.224901, 4.026366, 8.529895], [2.258487, -0.403966, 9.018852], [9.022618, 6.920872, 7.773121], [2.24282, 2.366512, 8.159688], [9.224599, -0.807429, 7.428305], [2.286191, 5.28241, 7.379095], [9.274894, 1.92493, 6.448806], [1.880084, 8.113348, 6.744193], [9.455523, 4.872439, 5.826112], [2.56537, 0.383431, 6.121106], [8.187576, 8.386302, 5.103836], [2.162555, 3.063343, 5.423596], [3.626545, 0.034875, 15.135399], [5.766459, 6.24233, 14.895991], [3.000216, 2.894057, 15.829076], [5.692552, -1.468331, 15.520061], [3.344325, 5.698278, 16.472246], [5.625678, 1.284198, 16.416567], [3.311783, -2.024509, 17.186687], [5.506874, 4.128716, 16.889571], [3.283674, 0.792636, 17.973696], [5.610319, -3.632658, 17.697057], [3.258247, 3.655003, 18.575364], [5.591491, -0.831328, 18.380415], [3.319853, -4.083132, 19.320401], [5.604687, 2.078389, 19.097667], [5.822012, 3.657871, 0.430056], [8.139438, 9.788144, 0.310903], [5.821258, 6.583469, 1.158277], [8.196252, 2.062716, 0.996757], [5.761123, 9.386813, 1.890707], [8.126888, 4.937486, 1.565649], [5.934995, 1.62903, 2.661953], [8.086266, 7.734615, 2.381979], [5.790762, 4.502034, 3.126422], [8.045549, 0.02786, 3.128927], [5.690753, 7.245719, 4.031124], [8.44107, 2.840368, 3.717948], [5.546401, -0.424417, 4.644191], [7.769624, 5.698445, 4.424885], [4.601597, 2.647795, 14.121889], [7.807464, -2.664865, 14.467327], [4.14327, 5.316562, 13.455333], [6.584917, 0.831823, 13.712773], [4.859132, -2.404926, 12.814734], [6.727249, 3.753944, 13.019759], [4.465335, 0.414995, 12.153628], [6.793186, 6.502841, 12.146982], [4.479178, 3.323392, 11.384618], [6.991739, -1.235954, 11.78344], [4.47937, 6.091116, 10.546613], [6.79641, 1.667429, 11.012426], [4.602185, -1.657313, 10.118331], [6.863782, 4.443015, 10.150869], [4.507101, 1.247143, 9.387017], [6.772699, 7.343559, 9.429848], [4.586814, 4.027075, 8.527148], [6.897843, -0.400979, 9.013812], [4.385188, 6.925772, 7.771822], [6.881687, 2.36615, 8.152861], [4.588578, -0.798907, 7.42585], [6.920933, 5.285088, 7.381384], [4.636878, 1.928991, 6.446765], [6.516712, 8.115798, 6.743429], [4.821185, 4.878106, 5.822399], [7.201754, 0.382153, 6.117508], [3.544194, 8.390545, 5.098653], [6.800397, 3.065573, 5.423309]]}, "relaxed_by_dft_angstrom": {"symbols": ["Ti", "Ti", "Ti", "Ti", "Sn", "Ti", "Ti", "Ti", "Ti", "Ti", "Ti", "Ti", "Ti", "Ti", "Ti", "Ti", "Ti", "Ti", "Ti", "Ti", "Ti", "Ti", "Ti", "Ti", "Ti", "Ti", "Ti", "Ti", "Ti", "Ti", "Ti", "Ti", "Ti", "Ti", "Ti", "Ti", "Ti", "Ti", "Ti", "Ti", "Ti", "Ti", "Ti", "Ti", "Ti", "Ti", "Ti", "Ti", "Ti", "Ti", "Ti", "Ti", "Ti", "Ti", "Ti", "Ti", "Ti", "Ti", "Ti", "Ti", "Ti", "Ti", "Ti", "Ti", "Ti", "Ti", "Ti", "Ti", "Ti", "Ti", "Ti", "Ti", "Ti", "Ti", "Ti", "Ti", "Ti", "Ti", "Ti", "Ti", "Ti", "Ti", "Ti", "Ti", "Ti", "Ti", "Ti", "Ti", "Ti", "Ti", "Ti", "Ti", "Ti", "Ti", "Ti", "Ti", "Ti", "Ti", "Ti", "Ti", "Ti", "Ti", "Ti", "Ti", "Ti", "Ti", "Ti", "Ti", "Ti", "Ti", "Ti", "Ti"], "cell": [[9.2738, 0.0, 0.0], [0.0, 10.582654, 0.0], [2.086605, -4.938572, 19.524311]], "positions": [[8.258904, 0.014156, 15.142292], [10.494507, 6.129735, 14.923138], [7.673365, 2.851276, 15.800338], [10.372911, -1.505729, 15.506765], [7.997726, 5.709973, 16.436581], [10.26117, 1.222905, 16.40554], [7.943923, -2.007528, 17.179619], [10.194084, 4.079429, 16.976821], [7.922976, 0.798618, 17.977557], [10.336198, -3.685495, 17.702212], [7.878673, 3.677948, 18.605811], [10.23636, -0.872809, 18.370939], [7.98002, -4.111822, 19.341682], [10.248617, 2.0474, 19.100296], [1.191652, 3.656017, 0.448709], [3.456597, 9.798897, 0.308675], [1.19393, 6.585545, 1.166733], [3.578444, 2.06246, 0.99433], [1.130061, 9.372844, 1.942328], [3.49906, 4.942668, 1.558463], [1.305956, 1.622908, 2.656837], [3.459098, 7.738212, 2.379326], [1.159216, 4.503353, 3.127971], [3.412863, 0.035774, 3.131879], [1.055591, 7.239404, 4.042882], [3.797821, 2.844946, 3.708581], [0.909089, -0.409921, 4.657718], [3.131415, 5.699732, 4.42545], [9.221247, 2.578919, 14.082501], [3.177326, -2.661404, 14.424205], [8.726347, 5.304408, 13.505168], [1.946091, 0.827593, 13.702114], [9.493009, -2.446884, 12.830465], [2.091879, 3.781234, 13.102944], [9.089108, 0.378584, 12.159508], [2.146631, 6.483346, 12.124499], [9.141896, 3.327613, 11.377223], [2.334301, -1.234834, 11.757201], [9.104154, 6.07734, 10.551743], [2.137713, 1.66458, 11.015811], [9.219438, -1.669782, 10.121723], [2.234073, 4.450471, 10.143696], [9.137758, 1.23924, 9.385416], [2.127561, 7.345301, 9.43251], [9.21931, 4.030415, 8.532118], [2.247607, -0.399286, 9.00862], [9.022715, 6.925575, 7.772499], [2.238015, 2.37263, 8.156374], [9.211834, -0.796965, 7.423672], [2.283328, 5.288462, 7.381182], [9.273833, 1.93316, 6.449901], [1.885794, 8.120218, 6.751429], [9.451477, 4.876028, 5.827472], [2.565594, 0.388448, 6.116744], [8.183854, 8.391329, 5.097436], [2.159877, 3.067768, 5.423514], [3.619173, 0.043025, 15.148762], [5.752914, 6.292846, 14.91017], [2.98774, 2.886855, 15.846112], [5.699137, -1.457233, 15.515082], [3.362236, 5.689129, 16.462832], [5.616483, 1.278488, 16.415477], [3.32057, -2.053543, 17.178892], [5.495473, 4.122487, 16.892045], [3.288313, 0.778357, 17.987543], [5.641556, -3.654417, 17.687255], [3.251979, 3.655697, 18.58443], [5.590764, -0.839978, 18.381136], [3.337435, -4.090574, 19.315642], [5.607759, 2.066396, 19.09969], [5.828442, 3.660685, 0.44033], [8.140179, 9.779974, 0.32678], [5.827263, 6.580122, 1.163674], [8.216592, 2.054737, 1.000352], [5.760521, 9.378647, 1.925937], [8.138759, 4.932978, 1.556261], [5.946302, 1.63695, 2.671581], [8.094796, 7.729408, 2.382335], [5.796652, 4.505424, 3.123059], [8.049142, 0.032001, 3.136651], [5.691169, 7.244706, 4.039198], [8.443004, 2.841935, 3.713617], [5.542213, -0.411867, 4.65222], [7.76817, 5.699394, 4.424586], [4.598401, 2.645299, 14.122297], [7.796084, -2.646963, 14.444512], [4.16063, 5.326622, 13.439096], [6.571386, 0.83822, 13.709589], [4.846559, -2.39715, 12.808746], [6.743623, 3.764554, 13.036879], [4.448212, 0.41241, 12.149706], [6.789542, 6.513362, 12.135893], [4.480629, 3.322861, 11.394507], [6.97998, -1.232753, 11.780848], [4.472027, 6.090879, 10.536539], [6.786797, 1.675379, 11.009928], [4.587269, -1.658604, 10.113285], [6.859035, 4.442464, 10.158092], [4.496014, 1.251591, 9.387778], [6.771152, 7.345096, 9.431139], [4.58684, 4.028452, 8.523335], [6.885562, -0.39652, 9.015512], [4.384892, 6.930723, 7.772211], [6.878333, 2.366088, 8.153553], [4.580344, -0.789138, 7.420441], [6.917679, 5.291292, 7.382765], [4.635773, 1.937864, 6.44401], [6.522452, 8.121488, 6.750987], [4.816976, 4.88337, 5.821532], [7.202011, 0.387408, 6.113572], [3.544986, 8.392889, 5.097103], [6.798589, 3.07028, 5.424599]]}}, {"cell": "Σ13(31-40) tilt boundary with one Sn", "site": "in place of one Ti, 0.1 Å from site 10, 12 neighbours at 2.78–3.16 Å and the next at 4.07", "energy_from_the_grain_eV": 0.048, "k_mesh": [4, 3, 2], "energy_eV": -284014.1476774858, "stress_GPa": [[-3.4957, -0.1874, -0.2302], [-0.1874, -0.7349, -0.1985], [-0.2302, -0.1985, -0.8639]], "total_site_moment_bohr_magnetons": 0.0, "start_made_by": "relaxation in the learned potential PET-MAD", "start_angstrom": {"symbols": ["Ti", "Ti", "Ti", "Ti", "Ti", "Ti", "Ti", "Ti", "Ti", "Ti", "Ti", "Ti", "Ti", "Ti", "Ti", "Ti", "Ti", "Ti", "Ti", "Ti", "Ti", "Ti", "Sn", "Ti", "Ti", "Ti", "Ti", "Ti", "Ti", "Ti", "Ti", "Ti", "Ti", "Ti", "Ti", "Ti", "Ti", "Ti", "Ti", "Ti", "Ti", "Ti", "Ti", "Ti", "Ti", "Ti", "Ti", "Ti", "Ti", "Ti", "Ti", "Ti", "Ti", "Ti", "Ti", "Ti", "Ti", "Ti", "Ti", "Ti", "Ti", "Ti", "Ti", "Ti", "Ti", "Ti", "Ti", "Ti", "Ti", "Ti", "Ti", "Ti", "Ti", "Ti", "Ti", "Ti", "Ti", "Ti", "Ti", "Ti", "Ti", "Ti", "Ti", "Ti", "Ti", "Ti", "Ti", "Ti", "Ti", "Ti", "Ti", "Ti", "Ti", "Ti", "Ti", "Ti", "Ti", "Ti", "Ti", "Ti", "Ti", "Ti", "Ti", "Ti", "Ti", "Ti", "Ti", "Ti", "Ti", "Ti", "Ti", "Ti"], "cell": [[9.2738, 0.0, 0.0], [0.0, 10.582654, 0.0], [2.086605, -4.938572, 19.524311]], "positions": [[8.275759, -0.011868, 15.132184], [10.489918, 6.101037, 14.905153], [7.597387, 2.843473, 15.837419], [10.341782, -1.562458, 15.544569], [7.987961, 5.663684, 16.435611], [10.253879, 1.172872, 16.436219], [7.941679, -2.05181, 17.209343], [10.093222, 4.053087, 16.886535], [7.905635, 0.748033, 17.997667], [10.288097, -3.694289, 17.638768], [7.830739, 3.616642, 18.564567], [10.214877, -0.906468, 18.422604], [7.937764, -4.120075, 19.242225], [10.21822, 2.002424, 19.104729], [1.162984, 3.601207, 0.483378], [3.432638, 9.780204, 0.223456], [1.172344, 6.615679, 1.196192], [3.568832, 1.99771, 0.957501], [1.108705, 9.387676, 1.893865], [3.495016, 4.953885, 1.595149], [1.257585, 1.645295, 2.623585], [3.491531, 7.81049, 2.362154], [1.135245, 4.530017, 3.192259], [3.375821, 0.0694, 3.103824], [1.097033, 7.309108, 3.995748], [3.768971, 2.864038, 3.682204], [0.895361, -0.375946, 4.630837], [3.232567, 5.838471, 4.457428], [9.230824, 2.617121, 14.125867], [3.212975, -2.706579, 14.470748], [8.826494, 5.306206, 13.440978], [1.933191, 0.79795, 13.740303], [9.51409, -2.419089, 12.817879], [2.118122, 3.752057, 13.109111], [9.105664, 0.411315, 12.167261], [2.178582, 6.489982, 12.130563], [9.147012, 3.336081, 11.393671], [2.370161, -1.237364, 11.785614], [9.134074, 6.107626, 10.540535], [2.163974, 1.668518, 11.035457], [9.250879, -1.639147, 10.125957], [2.249634, 4.456128, 10.172207], [9.155348, 1.265934, 9.400895], [2.154939, 7.37033, 9.428291], [9.241349, 4.048806, 8.534934], [2.27026, -0.383665, 9.015469], [9.041052, 6.953311, 7.770262], [2.254456, 2.386194, 8.168941], [9.227912, -0.770316, 7.426502], [2.298136, 5.323033, 7.39343], [9.277633, 1.951405, 6.460027], [1.882711, 8.149224, 6.721604], [9.435195, 4.877907, 5.873526], [2.562365, 0.448535, 6.104401], [8.228821, 8.400438, 5.112694], [2.182079, 3.140444, 5.492616], [3.632353, -0.009326, 15.136469], [5.846428, 6.110946, 14.904539], [2.967049, 2.841064, 15.843066], [5.709121, -1.547285, 15.544805], [3.348742, 5.656931, 16.446573], [5.588133, 1.190504, 16.44124], [3.308007, -2.037875, 17.211356], [5.464034, 4.067364, 16.886475], [3.268715, 0.731634, 18.045966], [5.633095, -3.68578, 17.636703], [3.199733, 3.606049, 18.558771], [5.574184, -0.890015, 18.425457], [3.302895, -4.102566, 19.302378], [5.573944, 2.018431, 19.108848], [5.797393, 3.665596, 0.486195], [8.082779, 9.75774, 0.212496], [5.809371, 6.579398, 1.169445], [8.134704, 1.966189, 0.962207], [5.735428, 9.446169, 1.854165], [8.091111, 4.900702, 1.577967], [5.908389, 1.647763, 2.670991], [8.062413, 7.778251, 2.346973], [5.78023, 4.54321, 3.158272], [8.016883, -0.009707, 3.081799], [5.724411, 7.315439, 4.035161], [8.343171, 2.745307, 3.696747], [5.534769, -0.373284, 4.617912], [7.799859, 5.739534, 4.406964], [4.59456, 2.619835, 14.123141], [7.84502, -2.700736, 14.464691], [4.187717, 5.307801, 13.442196], [6.571569, 0.804099, 13.741641], [4.874184, -2.416632, 12.817425], [6.754624, 3.756147, 13.106874], [4.470204, 0.415043, 12.167529], [6.805844, 6.489598, 12.129304], [4.510264, 3.345457, 11.386245], [7.005733, -1.236455, 11.789502], [4.49728, 6.108944, 10.52036], [6.799587, 1.672606, 11.03195], [4.615533, -1.634319, 10.120778], [6.884677, 4.456292, 10.16885], [4.518128, 1.27076, 9.396915], [6.790208, 7.368604, 9.42963], [4.601851, 4.055952, 8.525115], [6.909518, -0.373888, 9.020123], [4.390746, 6.983697, 7.741999], [6.887354, 2.384957, 8.163881], [4.60605, -0.741314, 7.425602], [6.942546, 5.329307, 7.389215], [4.633002, 1.969515, 6.428801], [6.53545, 8.1625, 6.741049], [4.82506, 4.904983, 5.836799], [7.21255, 0.422073, 6.087274], [3.564259, 8.484103, 5.08994], [6.818138, 3.139276, 5.465533]]}, "relaxed_by_dft_angstrom": {"symbols": ["Ti", "Ti", "Ti", "Ti", "Ti", "Ti", "Ti", "Ti", "Ti", "Ti", "Ti", "Ti", "Ti", "Ti", "Ti", "Ti", "Ti", "Ti", "Ti", "Ti", "Ti", "Ti", "Sn", "Ti", "Ti", "Ti", "Ti", "Ti", "Ti", "Ti", "Ti", "Ti", "Ti", "Ti", "Ti", "Ti", "Ti", "Ti", "Ti", "Ti", "Ti", "Ti", "Ti", "Ti", "Ti", "Ti", "Ti", "Ti", "Ti", "Ti", "Ti", "Ti", "Ti", "Ti", "Ti", "Ti", "Ti", "Ti", "Ti", "Ti", "Ti", "Ti", "Ti", "Ti", "Ti", "Ti", "Ti", "Ti", "Ti", "Ti", "Ti", "Ti", "Ti", "Ti", "Ti", "Ti", "Ti", "Ti", "Ti", "Ti", "Ti", "Ti", "Ti", "Ti", "Ti", "Ti", "Ti", "Ti", "Ti", "Ti", "Ti", "Ti", "Ti", "Ti", "Ti", "Ti", "Ti", "Ti", "Ti", "Ti", "Ti", "Ti", "Ti", "Ti", "Ti", "Ti", "Ti", "Ti", "Ti", "Ti", "Ti", "Ti"], "cell": [[9.2738, 0.0, 0.0], [0.0, 10.582654, 0.0], [2.086605, -4.938572, 19.524311]], "positions": [[8.273659, -0.014049, 15.129143], [10.492008, 6.101039, 14.90276], [7.595722, 2.840915, 15.843553], [10.338782, -1.566457, 15.533161], [7.986523, 5.660405, 16.428188], [10.251625, 1.169355, 16.437141], [7.938642, -2.048094, 17.20098], [10.089928, 4.049494, 16.877396], [7.902395, 0.752928, 17.99257], [10.281309, -3.702877, 17.632143], [7.82813, 3.63688, 18.557408], [10.20854, -0.909983, 18.400506], [7.931344, -4.111421, 19.259228], [10.206866, 2.017271, 19.100913], [1.15727, 3.603084, 0.477398], [3.433398, 9.790843, 0.224452], [1.164606, 6.619896, 1.199534], [3.552921, 2.012523, 0.947116], [1.101229, 9.406774, 1.886064], [3.489652, 4.968906, 1.59397], [1.270486, 1.633171, 2.643927], [3.477494, 7.8001, 2.361338], [1.131862, 4.50974, 3.196218], [3.388166, 0.049349, 3.090276], [1.094609, 7.298817, 4.012315], [3.777623, 2.852686, 3.711077], [0.901488, -0.380901, 4.627387], [3.241307, 5.826377, 4.457585], [9.228169, 2.614348, 14.127724], [3.214641, -2.705767, 14.470228], [8.829115, 5.306486, 13.442687], [1.933782, 0.803154, 13.741431], [9.509894, -2.421512, 12.812808], [2.119605, 3.755485, 13.119822], [9.110728, 0.411802, 12.167834], [2.17846, 6.489178, 12.134751], [9.150243, 3.3409, 11.402256], [2.370832, -1.23312, 11.784953], [9.137839, 6.110897, 10.53788], [2.169912, 1.675755, 11.034142], [9.252125, -1.640438, 10.121979], [2.252436, 4.457827, 10.175802], [9.160335, 1.272467, 9.402758], [2.163542, 7.372955, 9.433926], [9.24299, 4.049128, 8.546273], [2.274718, -0.377752, 9.013867], [9.04182, 6.957606, 7.77941], [2.263032, 2.387807, 8.168033], [9.242934, -0.763468, 7.422477], [2.292038, 5.321279, 7.413178], [9.277633, 1.952232, 6.480873], [1.8911, 8.159071, 6.724367], [9.440219, 4.88493, 5.860729], [2.572342, 0.442019, 6.095687], [8.229336, 8.408741, 5.107637], [2.18701, 3.147776, 5.466739], [3.627273, -0.015966, 15.141626], [5.850229, 6.108836, 14.904484], [2.966528, 2.840209, 15.853122], [5.707302, -1.552688, 15.531586], [3.347721, 5.657029, 16.440639], [5.589014, 1.181058, 16.439699], [3.310183, -2.040783, 17.196575], [5.457982, 4.060152, 16.881801], [3.264803, 0.741177, 18.042342], [5.640632, -3.694143, 17.637095], [3.188888, 3.633188, 18.55143], [5.57548, -0.886129, 18.412915], [3.295444, -4.111944, 19.278867], [5.571835, 2.04121, 19.102189], [5.786655, 3.66517, 0.476978], [8.070521, 9.769106, 0.221899], [5.802165, 6.576855, 1.164096], [8.137689, 1.982211, 0.959856], [5.732313, 9.421108, 1.856849], [8.067749, 4.898147, 1.569507], [5.89689, 1.640072, 2.644795], [8.057827, 7.77612, 2.343339], [5.775252, 4.533386, 3.135444], [8.010431, -0.011907, 3.069827], [5.728706, 7.305543, 4.035026], [8.32475, 2.737286, 3.690628], [5.545473, -0.368219, 4.625458], [7.792479, 5.736495, 4.426024], [4.59284, 2.614789, 14.127631], [7.845677, -2.700991, 14.461964], [4.191922, 5.306539, 13.44364], [6.573386, 0.805592, 13.74264], [4.87041, -2.419506, 12.810995], [6.755287, 3.759772, 13.118795], [4.473484, 0.414854, 12.174231], [6.80848, 6.490781, 12.13275], [4.512662, 3.345525, 11.397873], [7.008113, -1.23235, 11.788479], [4.500298, 6.110922, 10.527822], [6.803838, 1.676411, 11.035855], [4.619787, -1.627639, 10.122364], [6.889685, 4.45936, 10.175615], [4.523177, 1.270499, 9.401763], [6.789311, 7.372075, 9.432084], [4.603795, 4.05982, 8.538324], [6.917646, -0.370632, 9.015367], [4.394572, 6.979581, 7.739337], [6.887251, 2.390233, 8.172047], [4.612474, -0.748491, 7.436723], [6.936471, 5.315958, 7.411453], [4.650445, 1.962464, 6.448432], [6.54129, 8.150513, 6.740813], [4.823647, 4.911581, 5.851094], [7.222058, 0.419654, 6.088131], [3.578964, 8.485051, 5.10345], [6.814883, 3.112985, 5.449448]]}}, {"cell": "Σ13(31-40) tilt boundary with one Sn", "site": "in place of one Ti, 0.1 Å from site 16, 12 neighbours at 2.77–3.01 Å and the next at 4.06", "energy_from_the_grain_eV": 0.092, "k_mesh": [4, 3, 2], "energy_eV": -284014.0995767926, "stress_GPa": [[-3.3532, -0.1582, -0.2618], [-0.1582, -0.4906, -0.0086], [-0.2618, -0.0086, -1.1949]], "total_site_moment_bohr_magnetons": 0.0, "start_made_by": "relaxation in the learned potential PET-MAD", "start_angstrom": {"symbols": ["Ti", "Ti", "Ti", "Ti", "Ti", "Ti", "Ti", "Ti", "Ti", "Ti", "Ti", "Ti", "Ti", "Ti", "Ti", "Ti", "Ti", "Ti", "Ti", "Ti", "Ti", "Ti", "Ti", "Ti", "Ti", "Ti", "Ti", "Ti", "Ti", "Ti", "Ti", "Ti", "Ti", "Ti", "Sn", "Ti", "Ti", "Ti", "Ti", "Ti", "Ti", "Ti", "Ti", "Ti", "Ti", "Ti", "Ti", "Ti", "Ti", "Ti", "Ti", "Ti", "Ti", "Ti", "Ti", "Ti", "Ti", "Ti", "Ti", "Ti", "Ti", "Ti", "Ti", "Ti", "Ti", "Ti", "Ti", "Ti", "Ti", "Ti", "Ti", "Ti", "Ti", "Ti", "Ti", "Ti", "Ti", "Ti", "Ti", "Ti", "Ti", "Ti", "Ti", "Ti", "Ti", "Ti", "Ti", "Ti", "Ti", "Ti", "Ti", "Ti", "Ti", "Ti", "Ti", "Ti", "Ti", "Ti", "Ti", "Ti", "Ti", "Ti", "Ti", "Ti", "Ti", "Ti", "Ti", "Ti", "Ti", "Ti", "Ti", "Ti"], "cell": [[9.2738, 0.0, 0.0], [0.0, 10.582654, 0.0], [2.086605, -4.938572, 19.524311]], "positions": [[8.351786, -0.017264, 15.091107], [10.477881, 6.136177, 14.925268], [7.621032, 2.835249, 15.822116], [10.371714, -1.559832, 15.628326], [7.995586, 5.655178, 16.45608], [10.265569, 1.216111, 16.415744], [7.953138, -2.043898, 17.219539], [10.106758, 4.080231, 16.89578], [7.930765, 0.750526, 17.968922], [10.290498, -3.677203, 17.678927], [7.844611, 3.635247, 18.561384], [10.233273, -0.879764, 18.418813], [7.954154, -4.102793, 19.319283], [10.227478, 2.036311, 19.094321], [1.183719, 3.660895, 0.47538], [3.454429, 9.781959, 0.248794], [1.177028, 6.569246, 1.153928], [3.561766, 2.044094, 0.998487], [1.109718, 9.379655, 1.887241], [3.484834, 4.930646, 1.588745], [1.300461, 1.629773, 2.675318], [3.442875, 7.734005, 2.355306], [1.144074, 4.504633, 3.149103], [3.402449, 0.017153, 3.094001], [1.042848, 7.245383, 4.015714], [3.790772, 2.834184, 3.72491], [0.895372, -0.421443, 4.631283], [3.120781, 5.701796, 4.439371], [9.280944, 2.664924, 14.129962], [3.181454, -2.658027, 14.435046], [8.829754, 5.320081, 13.439261], [2.03486, 0.948397, 13.75115], [9.45245, -2.371164, 12.870456], [2.135087, 3.835636, 13.110372], [9.115919, 0.496297, 12.173127], [2.155083, 6.576826, 12.126804], [9.146152, 3.369298, 11.403767], [2.317648, -1.166473, 11.771482], [9.122419, 6.136807, 10.550517], [2.191952, 1.697739, 10.993482], [9.234715, -1.600124, 10.102707], [2.231351, 4.484547, 10.183359], [9.144508, 1.2141, 9.373204], [2.126281, 7.380383, 9.424977], [9.219288, 4.026395, 8.574234], [2.278178, -0.387089, 8.941473], [9.009463, 6.943767, 7.77341], [2.234234, 2.386696, 8.167478], [9.220879, -0.797832, 7.424281], [2.274771, 5.290663, 7.406492], [9.273471, 1.93106, 6.468242], [1.868081, 8.113832, 6.722213], [9.446857, 4.879885, 5.849043], [2.566855, 0.391965, 6.078828], [8.179349, 8.39573, 5.086974], [2.156613, 3.081491, 5.437326], [3.68161, 0.003114, 15.126653], [5.844833, 6.126094, 14.937266], [2.986464, 2.887704, 15.842054], [5.733122, -1.535236, 15.535562], [3.360421, 5.701017, 16.455514], [5.646975, 1.180869, 16.414377], [3.338319, -2.043761, 17.205001], [5.471802, 4.070171, 16.897451], [3.288262, 0.768916, 17.973138], [5.663345, -3.688867, 17.676353], [3.20556, 3.654831, 18.568198], [5.590652, -0.87464, 18.41367], [3.319135, -4.093037, 19.30933], [5.589967, 2.031477, 19.085397], [5.818913, 3.657912, 0.475152], [8.087938, 9.787808, 0.254326], [5.812581, 6.56691, 1.153844], [8.19924, 2.045127, 1.006149], [5.747431, 9.372757, 1.889956], [8.12178, 4.933656, 1.589718], [5.937083, 1.628902, 2.676786], [8.082507, 7.734339, 2.358339], [5.783156, 4.502648, 3.148366], [8.037908, 0.017849, 3.100837], [5.681653, 7.245497, 4.009005], [8.427424, 2.834748, 3.72726], [5.531012, -0.41985, 4.631635], [7.757075, 5.703855, 4.444574], [4.611947, 2.640247, 14.131162], [7.857997, -2.743283, 14.505972], [4.193453, 5.34676, 13.443814], [6.593706, 0.820828, 13.713296], [4.847082, -2.398375, 12.823049], [6.741339, 3.792784, 13.122142], [4.47882, 0.420092, 12.154322], [6.808127, 6.523651, 12.146635], [4.503767, 3.332626, 11.40396], [6.918496, -1.231714, 11.680413], [4.487336, 6.108963, 10.551295], [6.771983, 1.676662, 10.980147], [4.569242, -1.646781, 10.112436], [6.873753, 4.464346, 10.189567], [4.50997, 1.250571, 9.382402], [6.775966, 7.378074, 9.429652], [4.583352, 4.027263, 8.561358], [6.855473, -0.412673, 8.923219], [4.372827, 6.935542, 7.778588], [6.883223, 2.380064, 8.165165], [4.569191, -0.808561, 7.387826], [6.913677, 5.284555, 7.412327], [4.63255, 1.932111, 6.468794], [6.499024, 8.102887, 6.711376], [4.812521, 4.882559, 5.843795], [7.204194, 0.394042, 6.086575], [3.538491, 8.389628, 5.081947], [6.790831, 3.07875, 5.437241]]}, "relaxed_by_dft_angstrom": {"symbols": ["Ti", "Ti", "Ti", "Ti", "Ti", "Ti", "Ti", "Ti", "Ti", "Ti", "Ti", "Ti", "Ti", "Ti", "Ti", "Ti", "Ti", "Ti", "Ti", "Ti", "Ti", "Ti", "Ti", "Ti", "Ti", "Ti", "Ti", "Ti", "Ti", "Ti", "Ti", "Ti", "Ti", "Ti", "Sn", "Ti", "Ti", "Ti", "Ti", "Ti", "Ti", "Ti", "Ti", "Ti", "Ti", "Ti", "Ti", "Ti", "Ti", "Ti", "Ti", "Ti", "Ti", "Ti", "Ti", "Ti", "Ti", "Ti", "Ti", "Ti", "Ti", "Ti", "Ti", "Ti", "Ti", "Ti", "Ti", "Ti", "Ti", "Ti", "Ti", "Ti", "Ti", "Ti", "Ti", "Ti", "Ti", "Ti", "Ti", "Ti", "Ti", "Ti", "Ti", "Ti", "Ti", "Ti", "Ti", "Ti", "Ti", "Ti", "Ti", "Ti", "Ti", "Ti", "Ti", "Ti", "Ti", "Ti", "Ti", "Ti", "Ti", "Ti", "Ti", "Ti", "Ti", "Ti", "Ti", "Ti", "Ti", "Ti", "Ti", "Ti"], "cell": [[9.2738, 0.0, 0.0], [0.0, 10.582654, 0.0], [2.086605, -4.938572, 19.524311]], "positions": [[8.412566, 0.00393, 15.051036], [10.488987, 6.142159, 14.931302], [7.611283, 2.842134, 15.816121], [10.349707, -1.561203, 15.616772], [8.005419, 5.664728, 16.447842], [10.273504, 1.219712, 16.421017], [7.949018, -2.051532, 17.212352], [10.111517, 4.074793, 16.884861], [7.938477, 0.741803, 17.962405], [10.294203, -3.681653, 17.683748], [7.858262, 3.638387, 18.553743], [10.239877, -0.888187, 18.406399], [7.956644, -4.105391, 19.310185], [10.228314, 2.032897, 19.096292], [1.185929, 3.647632, 0.481787], [3.458266, 9.777985, 0.258616], [1.185455, 6.575292, 1.159798], [3.57162, 2.04456, 1.003504], [1.112071, 9.378839, 1.894542], [3.493208, 4.928772, 1.581196], [1.30379, 1.627407, 2.677454], [3.450691, 7.733968, 2.360006], [1.1517, 4.508287, 3.144296], [3.405983, 0.012225, 3.096966], [1.043507, 7.248061, 4.026591], [3.793337, 2.832323, 3.726837], [0.89633, -0.416595, 4.637327], [3.12251, 5.704692, 4.432119], [9.285977, 2.689998, 14.150091], [3.201879, -2.681083, 14.460376], [8.829769, 5.335636, 13.434231], [2.056659, 1.018215, 13.727893], [9.446681, -2.414358, 12.854572], [2.127909, 3.865346, 13.122851], [9.08375, 0.454315, 12.206716], [2.162277, 6.581728, 12.126949], [9.164386, 3.353629, 11.398651], [2.316973, -1.164253, 11.782126], [9.119816, 6.121765, 10.550531], [2.172052, 1.691801, 10.993956], [9.212336, -1.6319, 10.0814], [2.23732, 4.494024, 10.173141], [9.132441, 1.225791, 9.362624], [2.121343, 7.373058, 9.41883], [9.222652, 4.041534, 8.556443], [2.259148, -0.377401, 8.956578], [9.011354, 6.934172, 7.761027], [2.231585, 2.392627, 8.165379], [9.202835, -0.788429, 7.40889], [2.275829, 5.297511, 7.395312], [9.272731, 1.943123, 6.449229], [1.87175, 8.12376, 6.731965], [9.443699, 4.879074, 5.837795], [2.563697, 0.399651, 6.082959], [8.174885, 8.396197, 5.089379], [2.160809, 3.086256, 5.437082], [3.651828, 0.001164, 15.158852], [5.853083, 6.128001, 14.934016], [3.001232, 2.886506, 15.852926], [5.731367, -1.550238, 15.551543], [3.372589, 5.684258, 16.462805], [5.625817, 1.179046, 16.433066], [3.337838, -2.049503, 17.202922], [5.49034, 4.074762, 16.910106], [3.292623, 0.758984, 18.004117], [5.664584, -3.694078, 17.681514], [3.214674, 3.647341, 18.566739], [5.591509, -0.882879, 18.423739], [3.327163, -4.094499, 19.314071], [5.600881, 2.034345, 19.089723], [5.827791, 3.656283, 0.467648], [8.094298, 9.784925, 0.252565], [5.819017, 6.567549, 1.152892], [8.201274, 2.036763, 1.005031], [5.755783, 9.372623, 1.887361], [8.131972, 4.932432, 1.578146], [5.936793, 1.625623, 2.673676], [8.087806, 7.730577, 2.360464], [5.78995, 4.503201, 3.137508], [8.038685, 0.017257, 3.1082], [5.682964, 7.250049, 4.015833], [8.424502, 2.835916, 3.716353], [5.526143, -0.412604, 4.637215], [7.753988, 5.704053, 4.436897], [4.628019, 2.645765, 14.140182], [7.848524, -2.710907, 14.468034], [4.199922, 5.352677, 13.437091], [6.54182, 0.772714, 13.757801], [4.855088, -2.394229, 12.824662], [6.732953, 3.802652, 13.100628], [4.465755, 0.414332, 12.142926], [6.794081, 6.519488, 12.140154], [4.492562, 3.325548, 11.407875], [6.918206, -1.232401, 11.690879], [4.483756, 6.107095, 10.54409], [6.753948, 1.682307, 11.013189], [4.552641, -1.657138, 10.107925], [6.869989, 4.447967, 10.189751], [4.506057, 1.263516, 9.378961], [6.760861, 7.355153, 9.423339], [4.585921, 4.033361, 8.548944], [6.837259, -0.409121, 8.940138], [4.373944, 6.93611, 7.773961], [6.882431, 2.380592, 8.158787], [4.553251, -0.799848, 7.394109], [6.912095, 5.287935, 7.404546], [4.6338, 1.935858, 6.47417], [6.506461, 8.117307, 6.723743], [4.811571, 4.887357, 5.834765], [7.198671, 0.401423, 6.086882], [3.538812, 8.390639, 5.08698], [6.78888, 3.082675, 5.434713]]}}, {"cell": "clean (10-11) twin boundary", "k_mesh": [4, 6, 1], "energy_eV": -210366.14538684112, "stress_GPa": [[1.9174, 0.0083, -0.1148], [0.0083, -0.379, 0.297], [-0.1148, 0.297, -0.4918]], "total_site_moment_bohr_magnetons": 0.0, "start_made_by": "relaxation in the learned potential PET-MAD", "start_angstrom": {"symbols": ["Ti", "Ti", "Ti", "Ti", "Ti", "Ti", "Ti", "Ti", "Ti", "Ti", "Ti", "Ti", "Ti", "Ti", "Ti", "Ti", "Ti", "Ti", "Ti", "Ti", "Ti", "Ti", "Ti", "Ti", "Ti", "Ti", "Ti", "Ti", "Ti", "Ti", "Ti", "Ti", "Ti", "Ti", "Ti", "Ti", "Ti", "Ti", "Ti", "Ti", "Ti", "Ti", "Ti", "Ti", "Ti", "Ti", "Ti", "Ti", "Ti", "Ti", "Ti", "Ti", "Ti", "Ti", "Ti", "Ti", "Ti", "Ti", "Ti", "Ti", "Ti", "Ti", "Ti", "Ti", "Ti", "Ti", "Ti", "Ti", "Ti", "Ti", "Ti", "Ti", "Ti", "Ti", "Ti", "Ti", "Ti", "Ti", "Ti", "Ti", "Ti", "Ti", "Ti", "Ti"], "cell": [[8.8053, -0.0, 0.0], [-1.46755, 5.287906, 0.0], [-0.073378, 0.969449, 31.313173]], "positions": [[3.486124, 5.436102, 23.640529], [3.490704, 1.723911, 25.576501], [2.013436, 4.234139, 25.853377], [0.542851, 2.951038, 27.968863], [3.483304, 5.728514, 27.950425], [2.016021, 4.259084, 30.094539], [0.551189, 1.717879, 30.318815], [3.560421, 4.540173, 1.024664], [2.095589, 1.998968, 1.24894], [0.628306, 0.529538, 3.393053], [3.568759, 3.307015, 3.374616], [2.098174, 2.023913, 5.490102], [3.556006, 4.534141, 5.766978], [0.625486, 0.82195, 7.702949], [2.029194, 2.969499, 23.308551], [0.556047, 1.35005, 21.420337], [3.504996, 4.187497, 21.060325], [2.030999, 2.549173, 19.199311], [2.048123, 5.394744, 18.825165], [3.50841, 3.748591, 16.974285], [2.059592, 1.309107, 16.595718], [2.052018, 4.948945, 14.74776], [0.6032, 2.509461, 14.369194], [2.063487, 0.863308, 12.518314], [2.080611, 3.708879, 12.144168], [0.606614, 2.070555, 10.283154], [3.555563, 4.908002, 9.923141], [2.082416, 3.288553, 8.034928], [6.421224, 5.436102, 23.640529], [6.425804, 1.723911, 25.576501], [4.948536, 4.234139, 25.853377], [3.477951, 2.951038, 27.968863], [6.418404, 5.728514, 27.950425], [4.951121, 4.259084, 30.094539], [3.486289, 1.717879, 30.318815], [6.495521, 4.540173, 1.024664], [5.030689, 1.998968, 1.24894], [3.563406, 0.529538, 3.393053], [6.503859, 3.307015, 3.374616], [5.033274, 2.023913, 5.490102], [6.491106, 4.534141, 5.766978], [3.560586, 0.82195, 7.702949], [4.964294, 2.969499, 23.308551], [3.491147, 1.35005, 21.420337], [6.440096, 4.187497, 21.060325], [4.966099, 2.549173, 19.199311], [4.983223, 5.394744, 18.825165], [6.44351, 3.748591, 16.974285], [4.994692, 1.309107, 16.595718], [4.987118, 4.948945, 14.74776], [3.5383, 2.509461, 14.369194], [4.998587, 0.863308, 12.518314], [5.015711, 3.708879, 12.144168], [3.541714, 2.070555, 10.283154], [6.490663, 4.908002, 9.923141], [5.017516, 3.288553, 8.034928], [0.551024, 5.436102, 23.640529], [0.555604, 1.723911, 25.576501], [-0.921664, 4.234139, 25.853377], [6.413051, 2.951038, 27.968863], [0.548204, 5.728514, 27.950425], [-0.919079, 4.259084, 30.094539], [6.421389, 1.717879, 30.318815], [0.625321, 4.540173, 1.024664], [7.965789, 1.998968, 1.24894], [6.498506, 0.529538, 3.393053], [0.633659, 3.307015, 3.374616], [7.968374, 2.023913, 5.490102], [0.620906, 4.534141, 5.766978], [6.495686, 0.82195, 7.702949], [7.899394, 2.969499, 23.308551], [6.426247, 1.35005, 21.420337], [0.569896, 4.187497, 21.060325], [7.901199, 2.549173, 19.199311], [-0.886977, 5.394744, 18.825165], [0.57331, 3.748591, 16.974285], [7.929792, 1.309107, 16.595718], [-0.883082, 4.948945, 14.74776], [6.4734, 2.509461, 14.369194], [7.933687, 0.863308, 12.518314], [-0.854489, 3.708879, 12.144168], [6.476814, 2.070555, 10.283154], [0.620463, 4.908002, 9.923141], [-0.852684, 3.288553, 8.034928]]}, "relaxed_by_dft_angstrom": {"symbols": ["Ti", "Ti", "Ti", "Ti", "Ti", "Ti", "Ti", "Ti", "Ti", "Ti", "Ti", "Ti", "Ti", "Ti", "Ti", "Ti", "Ti", "Ti", "Ti", "Ti", "Ti", "Ti", "Ti", "Ti", "Ti", "Ti", "Ti", "Ti", "Ti", "Ti", "Ti", "Ti", "Ti", "Ti", "Ti", "Ti", "Ti", "Ti", "Ti", "Ti", "Ti", "Ti", "Ti", "Ti", "Ti", "Ti", "Ti", "Ti", "Ti", "Ti", "Ti", "Ti", "Ti", "Ti", "Ti", "Ti", "Ti", "Ti", "Ti", "Ti", "Ti", "Ti", "Ti", "Ti", "Ti", "Ti", "Ti", "Ti", "Ti", "Ti", "Ti", "Ti", "Ti", "Ti", "Ti", "Ti", "Ti", "Ti", "Ti", "Ti", "Ti", "Ti", "Ti", "Ti"], "cell": [[8.8053, 0.0, 0.0], [-1.46755, 5.287906, 0.0], [-0.073378, 0.969449, 31.313173]], "positions": [[3.495286, 5.414456, 23.63594], [3.494652, 1.707471, 25.536297], [2.023453, 4.215751, 25.852533], [0.554068, 2.956346, 27.962268], [3.489871, 5.748814, 27.931642], [2.02027, 4.261156, 30.074581], [0.552258, 1.728696, 30.354635], [3.559352, 4.529356, 0.988843], [2.09134, 1.996896, 1.268897], [0.621739, 0.509238, 3.411836], [3.557542, 3.301706, 3.381211], [2.088157, 2.042301, 5.490946], [3.552058, 4.550581, 5.807181], [0.616324, 0.843596, 7.707539], [2.031868, 2.946477, 23.2965], [0.565775, 1.336462, 21.414758], [3.506016, 4.17412, 21.056302], [2.039961, 2.541914, 19.194436], [2.046486, 5.387071, 18.822816], [3.515363, 3.746804, 16.9704], [2.055124, 1.305577, 16.597514], [2.056486, 4.952475, 14.745965], [0.596247, 2.511248, 14.373079], [2.065124, 0.870981, 12.520663], [2.071649, 3.716138, 12.149042], [0.605594, 2.083932, 10.287177], [3.545835, 4.92159, 9.92872], [2.079742, 3.311575, 8.046978], [6.430386, 5.414456, 23.63594], [6.429752, 1.707471, 25.536297], [4.958553, 4.215751, 25.852533], [3.489168, 2.956346, 27.962268], [6.424971, 5.748814, 27.931642], [4.95537, 4.261156, 30.074581], [3.487358, 1.728696, 30.354635], [6.494452, 4.529356, 0.988843], [5.02644, 1.996896, 1.268897], [3.556839, 0.509238, 3.411836], [6.492642, 3.301706, 3.381211], [5.023257, 2.042301, 5.490946], [6.487158, 4.550581, 5.807181], [3.551424, 0.843596, 7.707539], [4.966968, 2.946477, 23.2965], [3.500875, 1.336462, 21.414758], [6.441116, 4.17412, 21.056302], [4.975061, 2.541914, 19.194436], [4.981586, 5.387071, 18.822816], [6.450463, 3.746804, 16.9704], [4.990224, 1.305577, 16.597514], [4.991586, 4.952475, 14.745965], [3.531347, 2.511248, 14.373079], [5.000224, 0.870981, 12.520663], [5.006749, 3.716138, 12.149042], [3.540694, 2.083932, 10.287177], [6.480935, 4.92159, 9.92872], [5.014842, 3.311575, 8.046978], [0.560186, 5.414456, 23.63594], [0.559552, 1.707471, 25.536297], [-0.911647, 4.215751, 25.852533], [6.424268, 2.956346, 27.962268], [0.554771, 5.748814, 27.931642], [-0.91483, 4.261156, 30.074581], [6.422458, 1.728696, 30.354635], [0.624252, 4.529356, 0.988843], [7.96154, 1.996896, 1.268897], [6.491939, 0.509238, 3.411836], [0.622442, 3.301706, 3.381211], [7.958357, 2.042301, 5.490946], [0.616958, 4.550581, 5.807181], [6.486524, 0.843596, 7.707539], [7.902068, 2.946477, 23.2965], [6.435975, 1.336462, 21.414758], [0.570916, 4.17412, 21.056302], [7.910161, 2.541914, 19.194436], [-0.888614, 5.387071, 18.822816], [0.580263, 3.746804, 16.9704], [7.925324, 1.305577, 16.597514], [-0.878614, 4.952475, 14.745965], [6.466447, 2.511248, 14.373079], [7.935324, 0.870981, 12.520663], [-0.863451, 3.716138, 12.149042], [6.475794, 2.083932, 10.287177], [0.610735, 4.92159, 9.92872], [-0.855358, 3.311575, 8.046978]]}}, {"cell": "(10-11) twin boundary with one Sn", "site": "in place of one Ti, 0.0 Å from site 8, with like sites only 2.88 Å apart, 12 neighbours at 2.86–2.98 Å and the next at 4.14", "energy_from_the_grain_eV": -0.028, "k_mesh": [4, 6, 1], "energy_eV": -213901.45437025107, "stress_GPa": [[1.7121, -0.0029, -0.1071], [-0.0029, -0.7024, 0.1917], [-0.1071, 0.1917, -0.7718]], "total_site_moment_bohr_magnetons": 0.0, "start_made_by": "relaxation in the learned potential PET-MAD", "start_angstrom": {"symbols": ["Ti", "Ti", "Ti", "Ti", "Ti", "Ti", "Ti", "Ti", "Ti", "Ti", "Ti", "Ti", "Ti", "Ti", "Ti", "Ti", "Ti", "Ti", "Ti", "Ti", "Ti", "Ti", "Ti", "Ti", "Ti", "Ti", "Ti", "Ti", "Ti", "Ti", "Ti", "Ti", "Ti", "Ti", "Ti", "Ti", "Ti", "Ti", "Ti", "Ti", "Ti", "Ti", "Ti", "Ti", "Ti", "Ti", "Ti", "Ti", "Ti", "Ti", "Ti", "Ti", "Ti", "Ti", "Ti", "Ti", "Ti", "Ti", "Ti", "Ti", "Ti", "Ti", "Ti", "Ti", "Ti", "Ti", "Ti", "Ti", "Ti", "Ti", "Sn", "Ti", "Ti", "Ti", "Ti", "Ti", "Ti", "Ti", "Ti", "Ti", "Ti", "Ti", "Ti", "Ti"], "cell": [[8.8053, 0.0, 0.0], [-1.46755, 5.287906, 0.0], [-0.073378, 0.969449, 31.313173]], "positions": [[3.481135, 5.346129, 23.660653], [3.504251, 1.734259, 25.52753], [2.055023, 4.253649, 25.926216], [0.554351, 2.985355, 27.962024], [3.515641, 5.786017, 27.960084], [2.023069, 4.2872, 30.069078], [0.556544, 1.758803, 30.362596], [3.567355, 4.549742, 0.987771], [2.093357, 2.019231, 1.276803], [0.627671, 0.525226, 3.415913], [3.557839, 3.318444, 3.387059], [2.090966, 2.049896, 5.495297], [3.553537, 4.559127, 5.809556], [0.617883, 0.846802, 7.712711], [2.050297, 2.898136, 23.33979], [0.565875, 1.334227, 21.38804], [3.503337, 4.123039, 21.096154], [2.040402, 2.519688, 19.209811], [2.054955, 5.361656, 18.847158], [3.514648, 3.727682, 16.975001], [2.051257, 1.290038, 16.606104], [2.055365, 4.942472, 14.750225], [0.598329, 2.499333, 14.376299], [2.06511, 0.863877, 12.522454], [2.07242, 3.708955, 12.154402], [0.605292, 2.081758, 10.290841], [3.545291, 4.919772, 9.932352], [2.080645, 3.31469, 8.048929], [6.432926, 5.389491, 23.645654], [6.387613, 1.726971, 25.521152], [4.945129, 4.250473, 25.88794], [3.498028, 2.968627, 27.986691], [6.43916, 5.807518, 27.89607], [4.970702, 4.293879, 30.072954], [3.490942, 1.760285, 30.380371], [6.500534, 4.551367, 0.995153], [5.034338, 2.020086, 1.276946], [3.563274, 0.523782, 3.411982], [6.493568, 3.318528, 3.389359], [5.024807, 2.050451, 5.495684], [6.489396, 4.558543, 5.81272], [3.552798, 0.846401, 7.712179], [4.95546, 2.898498, 23.333845], [3.502286, 1.292284, 21.440547], [6.464196, 4.189768, 21.047235], [4.981628, 2.522046, 19.213893], [4.970123, 5.358022, 18.841808], [6.444156, 3.730106, 16.9644], [4.99073, 1.288502, 16.61042], [4.985511, 4.940092, 14.744654], [3.52993, 2.498118, 14.381598], [4.997494, 0.864487, 12.520282], [5.004601, 3.708857, 12.150877], [3.5393, 2.082739, 10.287376], [6.481084, 4.91984, 9.933306], [5.015166, 3.314432, 8.049676], [0.60018, 5.38518, 23.669888], [0.603446, 1.693159, 25.508156], [-0.907252, 4.238022, 25.876264], [6.430064, 3.001757, 27.959489], [0.541706, 5.782109, 27.929841], [-0.912005, 4.293892, 30.075815], [6.433655, 1.763515, 30.36051], [0.627841, 4.549798, 0.992645], [7.966704, 2.019899, 1.274884], [6.497571, 0.524453, 3.415661], [0.621763, 3.318979, 3.388837], [7.960896, 2.04995, 5.497065], [0.618645, 4.559157, 5.811065], [6.487085, 0.846913, 7.712504], [7.901983, 2.935962, 23.294873], [6.441417, 1.282974, 21.41358], [0.545653, 4.173641, 21.025408], [7.90874, 2.500291, 19.147978], [-0.890862, 5.355783, 18.832661], [0.585506, 3.736209, 16.973558], [7.920229, 1.287817, 16.580033], [-0.877083, 4.938638, 14.748106], [6.460086, 2.498393, 14.373619], [7.933831, 0.863565, 12.524986], [-0.864404, 3.70897, 12.151705], [6.475628, 2.082051, 10.289648], [0.611569, 4.919026, 9.933023], [-0.854826, 3.314364, 8.050544]]}, "relaxed_by_dft_angstrom": {"symbols": ["Ti", "Ti", "Ti", "Ti", "Ti", "Ti", "Ti", "Ti", "Ti", "Ti", "Ti", "Ti", "Ti", "Ti", "Ti", "Ti", "Ti", "Ti", "Ti", "Ti", "Ti", "Ti", "Ti", "Ti", "Ti", "Ti", "Ti", "Ti", "Ti", "Ti", "Ti", "Ti", "Ti", "Ti", "Ti", "Ti", "Ti", "Ti", "Ti", "Ti", "Ti", "Ti", "Ti", "Ti", "Ti", "Ti", "Ti", "Ti", "Ti", "Ti", "Ti", "Ti", "Ti", "Ti", "Ti", "Ti", "Ti", "Ti", "Ti", "Ti", "Ti", "Ti", "Ti", "Ti", "Ti", "Ti", "Ti", "Ti", "Ti", "Ti", "Sn", "Ti", "Ti", "Ti", "Ti", "Ti", "Ti", "Ti", "Ti", "Ti", "Ti", "Ti", "Ti", "Ti"], "cell": [[8.8053, 0.0, 0.0], [-1.46755, 5.287906, 0.0], [-0.073378, 0.969449, 31.313173]], "positions": [[3.464936, 5.35062, 23.672761], [3.515404, 1.695661, 25.576066], [2.06678, 4.228967, 25.918043], [0.557875, 2.985894, 27.977388], [3.501064, 5.76709, 27.983959], [2.019449, 4.288762, 30.087652], [0.55909, 1.753209, 30.366188], [3.567496, 4.548625, 0.997676], [2.088173, 2.023902, 1.283023], [0.622073, 0.531412, 3.421103], [3.557284, 3.323762, 3.392412], [2.087796, 2.057563, 5.49579], [3.549322, 4.565464, 5.813063], [0.613692, 0.855906, 7.709893], [2.040045, 2.882985, 23.327935], [0.554145, 1.32712, 21.339758], [3.508118, 4.12773, 21.07634], [2.03647, 2.51661, 19.18502], [2.058405, 5.368355, 18.827309], [3.520612, 3.722134, 16.966318], [2.05782, 1.288541, 16.593454], [2.058406, 4.945642, 14.737963], [0.600799, 2.49951, 14.363036], [2.06593, 0.869517, 12.513334], [2.071036, 3.715781, 12.146399], [0.603238, 2.089507, 10.287344], [3.542169, 4.928697, 9.926622], [2.076839, 3.322316, 8.048199], [6.427982, 5.39168, 23.63498], [6.409367, 1.700786, 25.549437], [4.942066, 4.240057, 25.910591], [3.498948, 2.969611, 27.997397], [6.437096, 5.777076, 27.951095], [4.967241, 4.287025, 30.090823], [3.488899, 1.759967, 30.389488], [6.499052, 4.552278, 0.999582], [5.032275, 2.019816, 1.284741], [3.556655, 0.530414, 3.416142], [6.493373, 3.323305, 3.391855], [5.021295, 2.058303, 5.494471], [6.485628, 4.564687, 5.813897], [3.54917, 0.855278, 7.70951], [4.960851, 2.897799, 23.331203], [3.51006, 1.286566, 21.425484], [6.456773, 4.175999, 21.033852], [4.987264, 2.517139, 19.190165], [4.979474, 5.36107, 18.826791], [6.44633, 3.733426, 16.953528], [4.998066, 1.280227, 16.60134], [4.990795, 4.945143, 14.733762], [3.532048, 2.502665, 14.370095], [4.998651, 0.870746, 12.512205], [5.004122, 3.71642, 12.14325], [3.537541, 2.090672, 10.284365], [6.47768, 4.928607, 9.928524], [5.011606, 3.322718, 8.04841], [0.619487, 5.385024, 23.704284], [0.588955, 1.678877, 25.549216], [-0.917356, 4.241979, 25.893425], [6.434682, 2.98508, 27.970827], [0.551145, 5.769328, 27.953078], [-0.906616, 4.282252, 30.088763], [6.426153, 1.758136, 30.368988], [0.62533, 4.553969, 1.00464], [7.96357, 2.022292, 1.283817], [6.492581, 0.529774, 3.420467], [0.621802, 3.323328, 3.394183], [7.95736, 2.057948, 5.49646], [0.615225, 4.564994, 5.814615], [6.484321, 0.855883, 7.708673], [7.90808, 2.939599, 23.293429], [6.425788, 1.27265, 21.403474], [0.559237, 4.175667, 21.0389], [7.923007, 2.510585, 19.132247], [-0.877934, 5.363652, 18.791816], [0.593788, 3.732258, 16.946978], [7.924089, 1.290291, 16.570719], [-0.874018, 4.939351, 14.738812], [6.460444, 2.502335, 14.365987], [7.933569, 0.870883, 12.517103], [-0.866707, 3.716287, 12.143566], [6.473163, 2.089805, 10.285479], [0.609081, 4.927961, 9.927326], [-0.858513, 3.322908, 8.04967]]}}, {"cell": "(10-11) twin boundary with one Sn", "site": "in place of one Ti, 0.0 Å from site 8, with like sites only 2.86 Å apart, 12 neighbours at 2.87–2.95 Å and the next at 4.15", "energy_from_the_grain_eV": -0.005, "k_mesh": [4, 6, 1], "energy_eV": -213901.43290905445, "stress_GPa": [[1.6901, -0.0059, -0.1156], [-0.0059, -0.7194, 0.1877], [-0.1156, 0.1877, -0.7324]], "total_site_moment_bohr_magnetons": 0.0, "start_made_by": "relaxation in the learned potential PET-MAD", "start_angstrom": {"symbols": ["Ti", "Ti", "Ti", "Ti", "Ti", "Ti", "Ti", "Ti", "Ti", "Ti", "Ti", "Ti", "Ti", "Ti", "Ti", "Ti", "Ti", "Ti", "Ti", "Ti", "Ti", "Ti", "Ti", "Ti", "Ti", "Ti", "Ti", "Ti", "Ti", "Ti", "Ti", "Ti", "Ti", "Ti", "Ti", "Ti", "Ti", "Ti", "Ti", "Ti", "Ti", "Ti", "Ti", "Ti", "Ti", "Ti", "Ti", "Ti", "Ti", "Ti", "Ti", "Ti", "Ti", "Ti", "Ti", "Ti", "Ti", "Ti", "Ti", "Ti", "Ti", "Ti", "Ti", "Ti", "Ti", "Ti", "Ti", "Ti", "Ti", "Ti", "Ti", "Sn", "Ti", "Ti", "Ti", "Ti", "Ti", "Ti", "Ti", "Ti", "Ti", "Ti", "Ti", "Ti"], "cell": [[8.8053, 0.0, 0.0], [-1.46755, 5.287906, 0.0], [-0.073378, 0.969449, 31.313173]], "positions": [[3.525137, 5.406643, 23.672819], [3.503311, 1.722803, 25.53276], [2.02346, 4.234943, 25.845373], [0.556901, 2.965592, 27.962721], [3.497731, 5.75477, 27.946065], [2.028279, 4.262976, 30.081115], [0.559468, 1.735434, 30.359921], [3.564542, 4.531325, 1.000376], [2.096134, 1.998761, 1.278807], [0.629255, 0.507629, 3.420913], [3.557114, 3.300409, 3.392057], [2.091026, 2.036774, 5.501364], [3.553827, 4.545114, 5.815223], [0.61759, 0.836927, 7.715789], [2.037996, 2.987244, 23.283133], [0.58999, 1.378855, 21.390494], [3.473063, 4.197149, 21.032763], [2.036429, 2.533087, 19.196983], [2.022824, 5.364026, 18.771092], [3.532541, 3.735841, 16.970109], [2.047612, 1.303372, 16.580453], [2.054051, 4.938602, 14.751565], [0.588377, 2.496992, 14.366138], [2.063534, 0.85708, 12.527927], [2.071309, 3.705883, 12.152733], [0.60356, 2.074095, 10.295771], [3.54742, 4.911892, 9.937286], [2.080996, 3.303449, 8.056773], [6.417921, 5.388289, 23.651269], [6.437112, 1.735269, 25.588543], [4.96812, 4.243241, 25.855042], [3.494451, 2.964114, 27.968117], [6.436068, 5.763296, 27.959716], [4.959911, 4.268051, 30.085419], [3.495951, 1.733092, 30.361859], [6.501996, 4.530804, 0.997651], [5.030022, 1.998861, 1.281364], [3.562508, 0.507288, 3.420012], [6.492826, 3.301902, 3.391921], [5.025426, 2.036833, 5.499383], [6.489171, 4.544872, 5.816822], [3.553538, 0.835725, 7.716984], [4.973052, 2.944084, 23.341091], [3.489092, 1.383664, 21.382272], [6.439805, 4.191883, 21.055851], [4.935416, 2.567457, 19.217915], [4.979398, 5.365227, 18.821891], [6.445367, 3.70951, 17.00733], [4.989983, 1.290016, 16.608988], [4.991312, 4.936498, 14.755947], [3.53064, 2.499371, 14.372184], [5.000963, 0.85793, 12.52959], [5.009262, 3.702961, 12.15812], [3.540519, 2.073484, 10.295727], [6.480488, 4.911734, 9.934656], [5.014359, 3.303651, 8.053314], [0.572349, 5.457879, 23.61082], [0.558782, 1.724573, 25.5261], [-0.898609, 4.239158, 25.847371], [6.43024, 2.974199, 27.985602], [0.563772, 5.759505, 27.945828], [-0.905513, 4.266503, 30.087097], [6.426703, 1.736193, 30.37311], [0.629966, 4.531813, 0.998375], [7.968846, 1.999009, 1.283476], [6.497134, 0.507529, 3.419548], [0.623811, 3.30155, 3.391351], [7.96076, 2.036873, 5.498873], [0.618757, 4.544932, 5.816449], [6.487063, 0.836228, 7.714882], [7.909903, 3.000981, 23.303558], [6.446773, 1.353208, 21.427969], [0.590687, 4.233813, 21.041546], [7.954928, 2.535607, 19.203616], [-0.874577, 5.35824, 18.806949], [0.562262, 3.726746, 16.945928], [7.922605, 1.275164, 16.615176], [-0.885683, 4.937098, 14.748388], [6.466915, 2.496796, 14.391536], [7.928497, 0.859088, 12.523606], [-0.869238, 3.703542, 12.154033], [6.474243, 2.074577, 10.29039], [0.609957, 4.91237, 9.935343], [-0.855006, 3.303896, 8.053556]]}, "relaxed_by_dft_angstrom": {"symbols": ["Ti", "Ti", "Ti", "Ti", "Ti", "Ti", "Ti", "Ti", "Ti", "Ti", "Ti", "Ti", "Ti", "Ti", "Ti", "Ti", "Ti", "Ti", "Ti", "Ti", "Ti", "Ti", "Ti", "Ti", "Ti", "Ti", "Ti", "Ti", "Ti", "Ti", "Ti", "Ti", "Ti", "Ti", "Ti", "Ti", "Ti", "Ti", "Ti", "Ti", "Ti", "Ti", "Ti", "Ti", "Ti", "Ti", "Ti", "Ti", "Ti", "Ti", "Ti", "Ti", "Ti", "Ti", "Ti", "Ti", "Ti", "Ti", "Ti", "Ti", "Ti", "Ti", "Ti", "Ti", "Ti", "Ti", "Ti", "Ti", "Ti", "Ti", "Ti", "Sn", "Ti", "Ti", "Ti", "Ti", "Ti", "Ti", "Ti", "Ti", "Ti", "Ti", "Ti", "Ti"], "cell": [[8.8053, 0.0, 0.0], [-1.46755, 5.287906, 0.0], [-0.073378, 0.969449, 31.313173]], "positions": [[3.520266, 5.397156, 23.65764], [3.508623, 1.723302, 25.551226], [2.031725, 4.226833, 25.854206], [0.558839, 2.971583, 27.970494], [3.488823, 5.755118, 27.978592], [2.022292, 4.267195, 30.094372], [0.555983, 1.734073, 30.367294], [3.562436, 4.533989, 1.002812], [2.090166, 2.004294, 1.284473], [0.621922, 0.515707, 3.42369], [3.55736, 3.306788, 3.392832], [2.087341, 2.045021, 5.498851], [3.549795, 4.552003, 5.814638], [0.61398, 0.843992, 7.712268], [2.035657, 2.978449, 23.292877], [0.581472, 1.373722, 21.393024], [3.457723, 4.189077, 20.984647], [2.029545, 2.532191, 19.171838], [2.015597, 5.361738, 18.774626], [3.525054, 3.730581, 16.967694], [2.056269, 1.292783, 16.573806], [2.055706, 4.928113, 14.745072], [0.587269, 2.491994, 14.360003], [2.063674, 0.859745, 12.5188], [2.070137, 3.70834, 12.147615], [0.602612, 2.078894, 10.291167], [3.544151, 4.917897, 9.930936], [2.077093, 3.31107, 8.05208], [6.435087, 5.407237, 23.663328], [6.430488, 1.712264, 25.611432], [4.962877, 4.221473, 25.898393], [3.489305, 2.962497, 27.974951], [6.438536, 5.756015, 27.964862], [4.962539, 4.265602, 30.087813], [3.488392, 1.736099, 30.373034], [6.499915, 4.534595, 1.003929], [5.027294, 2.002666, 1.28279], [3.557106, 0.514883, 3.42156], [6.492349, 3.307103, 3.393242], [5.021988, 2.045283, 5.497633], [6.485303, 4.552196, 5.815696], [3.549611, 0.843701, 7.712177], [4.996537, 2.93904, 23.396452], [3.509269, 1.387771, 21.399493], [6.457776, 4.181717, 21.061044], [4.953068, 2.55616, 19.198695], [4.999756, 5.355762, 18.799001], [6.447553, 3.713183, 16.971951], [4.984441, 1.279537, 16.597318], [4.989999, 4.935919, 14.744887], [3.533165, 2.49338, 14.370485], [5.000655, 0.85856, 12.520002], [5.003592, 3.704054, 12.150219], [3.536973, 2.078529, 10.289514], [6.477049, 4.919275, 9.929342], [5.011424, 3.310933, 8.051095], [0.570752, 5.444427, 23.6327], [0.566231, 1.730147, 25.55054], [-0.904856, 4.236178, 25.854912], [6.438713, 2.968011, 27.991208], [0.559108, 5.760006, 27.95516], [-0.906475, 4.267034, 30.095388], [6.426981, 1.733063, 30.379046], [0.627458, 4.537447, 1.005615], [7.965243, 2.002918, 1.285893], [6.491401, 0.514907, 3.420643], [0.622221, 3.307978, 3.393877], [7.956935, 2.045532, 5.498169], [0.615033, 4.55189, 5.816977], [6.483573, 0.843422, 7.711014], [7.926132, 2.996098, 23.317196], [6.441267, 1.337773, 21.427879], [0.610616, 4.229734, 21.02662], [7.945848, 2.535684, 19.194807], [-0.865671, 5.357051, 18.780846], [0.576722, 3.72424, 16.936576], [7.92766, 1.269578, 16.600053], [-0.880886, 4.93463, 14.741888], [6.466802, 2.495734, 14.3704], [7.928187, 0.857997, 12.517025], [-0.868033, 3.706037, 12.147346], [6.47198, 2.080862, 10.286739], [0.607216, 4.917541, 9.92977], [-0.85924, 3.310847, 8.051775]]}}, {"cell": "(10-11) twin boundary with one Sn", "site": "in place of one Ti, 0.1 Å from site 1, with like sites only 2.94 Å apart, 13 neighbours at 2.81–3.09 Å and the next at 4.13", "energy_from_the_grain_eV": 0.022, "k_mesh": [4, 6, 1], "energy_eV": -213901.40719900775, "stress_GPa": [[1.8769, 0.0129, -0.1062], [0.0129, -0.9357, 0.2944], [-0.1062, 0.2944, -0.5736]], "total_site_moment_bohr_magnetons": 0.0, "start_made_by": "relaxation in the learned potential PET-MAD", "start_angstrom": {"symbols": ["Ti", "Ti", "Ti", "Ti", "Ti", "Ti", "Ti", "Ti", "Ti", "Ti", "Ti", "Ti", "Ti", "Ti", "Ti", "Ti", "Ti", "Ti", "Ti", "Ti", "Ti", "Ti", "Ti", "Ti", "Ti", "Ti", "Ti", "Ti", "Ti", "Ti", "Ti", "Ti", "Ti", "Ti", "Ti", "Ti", "Ti", "Ti", "Ti", "Ti", "Ti", "Ti", "Ti", "Ti", "Ti", "Ti", "Ti", "Ti", "Ti", "Ti", "Ti", "Ti", "Ti", "Ti", "Ti", "Ti", "Ti", "Ti", "Ti", "Ti", "Sn", "Ti", "Ti", "Ti", "Ti", "Ti", "Ti", "Ti", "Ti", "Ti", "Ti", "Ti", "Ti", "Ti", "Ti", "Ti", "Ti", "Ti", "Ti", "Ti", "Ti", "Ti", "Ti", "Ti"], "cell": [[8.8053, 0.0, 0.0], [-1.46755, 5.287906, 0.0], [-0.073378, 0.969449, 31.313173]], "positions": [[3.498792, 5.416413, 23.645392], [3.481408, 1.735581, 25.491959], [2.024375, 4.225315, 25.884215], [0.533104, 2.998051, 27.95958], [3.535161, 5.721102, 27.934286], [2.02908, 4.253159, 30.039378], [0.558971, 1.788453, 30.385988], [3.562891, 4.529933, 0.993765], [2.097388, 1.987167, 1.262065], [0.628046, 0.504618, 3.430672], [3.552063, 3.300594, 3.390829], [2.090677, 2.039916, 5.501422], [3.552917, 4.548838, 5.814236], [0.618117, 0.84283, 7.71593], [2.038279, 2.942811, 23.31365], [0.568599, 1.33868, 21.41578], [3.505288, 4.176092, 21.060083], [2.044047, 2.542231, 19.198032], [2.049931, 5.388438, 18.827437], [3.517572, 3.747981, 16.974877], [2.056198, 1.306767, 16.600642], [2.05728, 4.953043, 14.751817], [0.597226, 2.512216, 14.378044], [2.066375, 0.871196, 12.52739], [2.073037, 3.716816, 12.155071], [0.606155, 2.083908, 10.295166], [3.547177, 4.92195, 9.935921], [2.081409, 3.310612, 8.056477], [6.437647, 5.421715, 23.642793], [6.438295, 1.691137, 25.549658], [4.958727, 4.204274, 25.845224], [3.548542, 2.986279, 27.963496], [6.386296, 5.685697, 27.940489], [4.953437, 4.245599, 30.089734], [3.484521, 1.755217, 30.40859], [6.502719, 4.529176, 0.991415], [5.034937, 1.991919, 1.287474], [3.559734, 0.507518, 3.422059], [6.495402, 3.304935, 3.393462], [5.023858, 2.04122, 5.49643], [6.489078, 4.547759, 5.818166], [3.553373, 0.842566, 7.716019], [4.978931, 2.944553, 23.295294], [3.504667, 1.340842, 21.422104], [6.44768, 4.178619, 21.058277], [4.977197, 2.543887, 19.201184], [4.982627, 5.388341, 18.82655], [6.451592, 3.746895, 16.974456], [4.991241, 1.307176, 16.602782], [4.992662, 4.95278, 14.750937], [3.532394, 2.512134, 14.378394], [5.001227, 0.87112, 12.527312], [5.007833, 3.71652, 12.154841], [3.541582, 2.084219, 10.293947], [6.481888, 4.921935, 9.934748], [5.01511, 3.310252, 8.054202], [0.559556, 5.396167, 23.61701], [0.570811, 1.763908, 25.511474], [-0.902156, 4.20973, 25.863667], [6.416594, 2.90439, 27.965597], [0.548154, 5.845288, 27.946076], [-0.910151, 4.244817, 30.068671], [6.429825, 1.71243, 30.355469], [0.621803, 4.507838, 1.008842], [7.955231, 1.992372, 1.270917], [6.496045, 0.504295, 3.423423], [0.622426, 3.29911, 3.394473], [7.960014, 2.03993, 5.500322], [0.618647, 4.548195, 5.816334], [6.486815, 0.843449, 7.715181], [7.893806, 2.947511, 23.308965], [6.439615, 1.334251, 21.416626], [0.573301, 4.176513, 21.048931], [7.911966, 2.542193, 19.196928], [-0.888052, 5.388315, 18.825337], [0.582205, 3.748113, 16.975784], [7.926057, 1.306821, 16.600853], [-0.877328, 4.953022, 14.751893], [6.467288, 2.51215, 14.378095], [7.935662, 0.871336, 12.526596], [-0.862891, 3.716672, 12.154939], [6.476677, 2.08413, 10.293765], [0.611729, 4.921769, 9.935769], [-0.853927, 3.310146, 8.055892]]}, "relaxed_by_dft_angstrom": {"symbols": ["Ti", "Ti", "Ti", "Ti", "Ti", "Ti", "Ti", "Ti", "Ti", "Ti", "Ti", "Ti", "Ti", "Ti", "Ti", "Ti", "Ti", "Ti", "Ti", "Ti", "Ti", "Ti", "Ti", "Ti", "Ti", "Ti", "Ti", "Ti", "Ti", "Ti", "Ti", "Ti", "Ti", "Ti", "Ti", "Ti", "Ti", "Ti", "Ti", "Ti", "Ti", "Ti", "Ti", "Ti", "Ti", "Ti", "Ti", "Ti", "Ti", "Ti", "Ti", "Ti", "Ti", "Ti", "Ti", "Ti", "Ti", "Ti", "Ti", "Ti", "Sn", "Ti", "Ti", "Ti", "Ti", "Ti", "Ti", "Ti", "Ti", "Ti", "Ti", "Ti", "Ti", "Ti", "Ti", "Ti", "Ti", "Ti", "Ti", "Ti", "Ti", "Ti", "Ti", "Ti"], "cell": [[8.8053, 0.0, 0.0], [-1.46755, 5.287906, 0.0], [-0.073378, 0.969449, 31.313173]], "positions": [[3.495533, 5.40198, 23.626403], [3.505544, 1.72272, 25.515283], [2.038951, 4.22701, 25.88049], [0.564805, 3.021035, 27.965583], [3.489898, 5.698962, 27.944627], [2.041207, 4.262402, 30.056926], [0.535383, 1.759254, 30.356083], [3.5565, 4.523047, 1.003488], [2.088561, 2.012466, 1.273171], [0.620301, 0.515328, 3.436932], [3.552132, 3.308029, 3.391371], [2.086571, 2.050311, 5.50101], [3.550697, 4.557443, 5.818902], [0.614526, 0.849513, 7.712784], [2.04032, 2.949415, 23.299194], [0.569428, 1.334177, 21.412694], [3.506896, 4.166864, 21.052801], [2.043637, 2.535377, 19.194584], [2.050707, 5.380953, 18.823954], [3.519478, 3.745114, 16.975113], [2.056255, 1.304625, 16.598706], [2.058602, 4.953801, 14.750877], [0.595632, 2.51304, 14.377339], [2.064927, 0.875878, 12.526789], [2.070228, 3.721326, 12.154383], [0.603592, 2.090447, 10.294089], [3.544233, 4.928174, 9.933716], [2.076044, 3.318712, 8.05635], [6.45171, 5.398809, 23.642149], [6.430443, 1.704754, 25.516881], [4.961609, 4.199997, 25.854419], [3.560045, 2.994978, 27.966413], [6.42265, 5.654505, 27.945191], [4.953248, 4.257461, 30.081135], [3.500709, 1.739557, 30.377824], [6.508609, 4.511004, 0.992677], [5.016707, 1.999819, 1.283918], [3.551085, 0.513499, 3.436946], [6.494843, 3.30585, 3.38802], [5.0215, 2.049331, 5.493918], [6.483504, 4.5552, 5.817697], [3.546926, 0.850958, 7.713704], [4.973642, 2.945196, 23.289343], [3.507352, 1.329841, 21.40999], [6.452093, 4.165876, 21.06292], [4.980833, 2.538164, 19.201003], [4.986272, 5.382879, 18.827506], [6.453474, 3.745516, 16.972892], [4.992368, 1.304586, 16.60304], [4.993081, 4.954721, 14.750523], [3.532734, 2.513398, 14.378336], [4.999718, 0.875117, 12.525297], [5.005308, 3.721074, 12.154913], [3.539356, 2.090233, 10.294361], [6.477987, 4.928723, 9.934041], [5.012311, 3.317258, 8.054156], [0.560201, 5.403792, 23.61892], [0.556314, 1.746861, 25.538044], [-0.897188, 4.210308, 25.872269], [6.416937, 2.84497, 27.961525], [0.55192, 5.826774, 27.952663], [-0.895687, 4.255726, 30.075538], [6.418601, 1.739051, 30.392512], [0.618519, 4.536237, 1.013481], [7.965883, 1.990834, 1.267962], [6.491577, 0.509079, 3.423791], [0.617531, 3.305213, 3.386488], [7.953631, 2.047673, 5.497815], [0.613832, 4.555633, 5.815809], [6.484338, 0.850295, 7.715388], [7.904407, 2.940466, 23.308286], [6.443237, 1.321076, 21.421141], [0.575046, 4.17294, 21.053404], [7.91587, 2.538036, 19.197808], [-0.886575, 5.381214, 18.825935], [0.583647, 3.746122, 16.972594], [7.927974, 1.304865, 16.60097], [-0.877548, 4.953773, 14.749771], [6.466161, 2.513496, 14.377172], [7.935063, 0.875408, 12.525256], [-0.864583, 3.721006, 12.153862], [6.473491, 2.090575, 10.294639], [0.608369, 4.928941, 9.93574], [-0.857192, 3.317783, 8.056334]]}}, {"cell": "clean Σ7(0001) twist boundary", "k_mesh": [5, 5, 1], "energy_eV": -210364.32520815844, "stress_GPa": [[0.4088, 0.0046, 0.0438], [0.0046, 0.4026, -0.0083], [0.0438, -0.0083, -0.0734]], "total_site_moment_bohr_magnetons": 0.0, "start_made_by": "relaxation in the learned potential PET-MAD", "start_angstrom": {"symbols": ["Ti", "Ti", "Ti", "Ti", "Ti", "Ti", "Ti", "Ti", "Ti", "Ti", "Ti", "Ti", "Ti", "Ti", "Ti", "Ti", "Ti", "Ti", "Ti", "Ti", "Ti", "Ti", "Ti", "Ti", "Ti", "Ti", "Ti", "Ti", "Ti", "Ti", "Ti", "Ti", "Ti", "Ti", "Ti", "Ti", "Ti", "Ti", "Ti", "Ti", "Ti", "Ti", "Ti", "Ti", "Ti", "Ti", "Ti", "Ti", "Ti", "Ti", "Ti", "Ti", "Ti", "Ti", "Ti", "Ti", "Ti", "Ti", "Ti", "Ti", "Ti", "Ti", "Ti", "Ti", "Ti", "Ti", "Ti", "Ti", "Ti", "Ti", "Ti", "Ti", "Ti", "Ti", "Ti", "Ti", "Ti", "Ti", "Ti", "Ti", "Ti", "Ti", "Ti", "Ti"], "cell": [[7.33775, 2.541871, 0.0], [1.46755, 7.625613, 0.0], [-0.807153, 4.109358, 27.962689]], "positions": [[0.026623, 4.550749, 22.176398], [5.825414, 6.242931, 24.492771], [1.443164, 7.153359, 22.154396], [-0.039264, 6.23098, 24.472934], [2.839313, 9.519885, 22.172895], [1.373653, 8.772107, 24.494245], [2.772875, 4.527202, 22.146873], [2.87773, 11.276286, 24.491378], [4.385766, 6.988224, 22.151148], [2.867953, 6.221687, 24.470263], [5.801226, 9.612466, 22.259482], [4.328165, 8.735731, 24.47146], [7.204472, 12.22364, 22.175711], [5.783534, 11.327519, 24.471704], [-0.05712, 4.52746, 26.816563], [8.087363, 9.731562, 1.180415], [1.414667, 7.071048, 26.822029], [0.752149, 2.10999, 1.174958], [2.874695, 9.606024, 26.821847], [2.220345, 4.650887, 1.187647], [4.339095, 12.153985, 26.8162], [3.68633, 7.198532, 1.180938], [4.343913, 7.060491, 26.81604], [3.691148, 2.105037, 1.180778], [5.809898, 9.608135, 26.809331], [5.155548, 4.652999, 1.175131], [7.278094, 12.149033, 26.82202], [6.615577, 7.187975, 1.174949], [2.20483, 8.016091, 3.504207], [8.003621, 9.708273, 5.82058], [2.246709, 2.931503, 3.525274], [0.825771, 2.035382, 5.821267], [3.702078, 5.523291, 3.525518], [2.229017, 4.646557, 5.737496], [5.16229, 8.037336, 3.526715], [3.644477, 7.270799, 5.84583], [5.152513, 2.982736, 3.5056], [5.257368, 9.73182, 5.850105], [6.65659, 5.486916, 3.502733], [5.19093, 4.739137, 5.824083], [8.069507, 8.028043, 3.524044], [6.587079, 7.105664, 5.842582], [1.187914, 5.883676, 19.805427], [6.852117, 8.249996, 17.506863], [4.00826, 4.930708, 19.802612], [2.271343, 4.645324, 17.484077], [0.864103, 8.848567, 19.831449], [6.462654, 11.196822, 17.506618], [3.422934, 7.851151, 19.801925], [1.804136, 7.528878, 17.486944], [6.150036, 6.64869, 19.827175], [4.536603, 6.490963, 17.485551], [3.073543, 10.793614, 19.823926], [-0.062819, 2.831692, 17.508059], [5.809677, 9.610839, 19.71884], [4.107738, 9.386911, 17.505388], [1.18703, 5.976793, 15.156475], [6.843214, 8.282229, 12.840503], [3.912207, 4.888755, 15.156302], [2.230226, 4.648986, 12.827987], [8.110665, 11.428146, 15.162122], [6.428339, 11.178031, 12.840684], [3.492051, 7.798444, 15.161759], [1.814521, 7.558761, 12.834696], [6.215722, 6.700261, 15.162282], [4.538192, 6.460579, 12.835219], [1.601905, 3.080992, 15.156294], [-0.080422, 2.830876, 12.834856], [5.800017, 9.610037, 15.168991], [4.118037, 9.370268, 12.840676], [1.178126, 6.009026, 10.490115], [6.842329, 8.375347, 8.191551], [3.922505, 4.872112, 10.49159], [2.220566, 4.648183, 8.278138], [8.093062, 11.42733, 10.488919], [4.9567, 3.465408, 8.173052], [3.493641, 7.768059, 10.511427], [1.880207, 7.610332, 8.169803], [6.226108, 6.730145, 10.510034], [4.607309, 6.407872, 8.195053], [1.567589, 3.0622, 10.49036], [7.16614, 5.410455, 8.165529], [5.7589, 9.613698, 10.512901], [4.021983, 9.328314, 8.194366]]}, "relaxed_by_dft_angstrom": {"symbols": ["Ti", "Ti", "Ti", "Ti", "Ti", "Ti", "Ti", "Ti", "Ti", "Ti", "Ti", "Ti", "Ti", "Ti", "Ti", "Ti", "Ti", "Ti", "Ti", "Ti", "Ti", "Ti", "Ti", "Ti", "Ti", "Ti", "Ti", "Ti", "Ti", "Ti", "Ti", "Ti", "Ti", "Ti", "Ti", "Ti", "Ti", "Ti", "Ti", "Ti", "Ti", "Ti", "Ti", "Ti", "Ti", "Ti", "Ti", "Ti", "Ti", "Ti", "Ti", "Ti", "Ti", "Ti", "Ti", "Ti", "Ti", "Ti", "Ti", "Ti", "Ti", "Ti", "Ti", "Ti", "Ti", "Ti", "Ti", "Ti", "Ti", "Ti", "Ti", "Ti", "Ti", "Ti", "Ti", "Ti", "Ti", "Ti", "Ti", "Ti", "Ti", "Ti", "Ti", "Ti"], "cell": [[7.33775, 2.541871, 0.0], [1.46755, 7.625613, 0.0], [-0.807153, 4.109358, 27.962689]], "positions": [[0.007538, 4.531087, 22.194856], [5.830472, 6.239214, 24.503041], [1.451933, 7.139139, 22.212168], [-0.025719, 6.205534, 24.46635], [2.840224, 9.545436, 22.193443], [1.378052, 8.770845, 24.504069], [2.784829, 4.533236, 22.210653], [2.882158, 11.272352, 24.502992], [4.376082, 6.989799, 22.211891], [2.869798, 6.218972, 24.490351], [5.806058, 9.609981, 22.290383], [4.308313, 8.737464, 24.465899], [7.233891, 12.211301, 22.194242], [5.804477, 11.345759, 24.466899], [-0.050602, 4.526741, 26.825124], [8.080845, 9.732282, 1.171854], [1.408092, 7.073894, 26.839852], [0.749481, 2.105907, 1.159146], [2.868053, 9.599207, 26.83786], [2.221505, 4.652288, 1.194995], [4.342495, 12.149384, 26.834923], [3.684075, 7.195319, 1.170644], [4.346168, 7.063703, 26.826334], [3.687748, 2.109639, 1.162055], [5.808738, 9.606734, 26.801983], [5.16219, 4.659815, 1.159118], [7.280762, 12.153115, 26.837832], [6.622151, 7.185128, 1.157126], [2.199771, 8.019809, 3.493937], [8.022705, 9.727936, 5.802122], [2.225766, 2.913264, 3.530079], [0.796352, 2.047722, 5.802736], [3.72193, 5.521559, 3.531079], [2.224185, 4.649041, 5.706595], [5.160445, 8.040051, 3.506627], [3.654161, 7.269223, 5.785087], [5.148085, 2.986671, 3.493986], [5.245414, 9.725786, 5.786325], [6.652191, 5.488178, 3.492909], [5.190019, 4.713587, 5.803535], [8.055962, 8.053489, 3.530628], [6.578311, 7.119883, 5.78481], [1.196551, 5.907739, 19.784879], [6.871194, 8.244237, 17.512423], [3.976363, 4.930169, 19.78408], [2.26679, 4.645786, 17.474254], [0.855242, 8.858607, 19.767669], [6.449977, 11.221532, 17.511423], [3.433357, 7.825809, 19.783466], [1.798564, 7.526868, 17.47533], [6.159613, 6.646559, 19.766432], [4.530526, 6.489388, 17.475281], [3.060123, 10.783664, 19.766154], [-0.06554, 2.829856, 17.487971], [5.804268, 9.610326, 19.68794], [4.085717, 9.368309, 17.511972], [1.190667, 5.967999, 15.140462], [6.839576, 8.291023, 12.856516], [3.911244, 4.893536, 15.140491], [2.229669, 4.650717, 12.820639], [8.1058, 11.425136, 15.143399], [6.421177, 11.177827, 12.858508], [3.485732, 7.800195, 15.153199], [1.815423, 7.554941, 12.844989], [6.21482, 6.704081, 15.151989], [4.544511, 6.458828, 12.843779], [1.609066, 3.081195, 15.13847], [-0.075557, 2.833887, 12.853579], [5.800575, 9.608305, 15.176339], [4.118999, 9.365486, 12.856487], [1.159049, 6.014785, 10.484555], [6.833692, 8.351283, 8.212099], [3.944527, 4.890713, 10.485006], [2.225975, 4.648697, 8.309038], [8.095783, 11.429166, 10.509007], [4.970121, 3.475358, 8.230824], [3.499718, 7.769634, 10.521697], [1.87063, 7.612464, 8.230546], [6.23168, 6.732154, 10.521648], [4.596886, 6.433213, 8.213512], [1.580266, 3.03749, 10.485555], [7.175001, 5.400415, 8.229309], [5.763454, 9.613237, 10.522724], [4.05388, 9.328853, 8.212898]]}}, {"cell": "Σ7(0001) twist boundary with one Sn", "site": "in place of one Ti, 0.1 Å from site 3, with like sites only 2.95 Å apart, 12 neighbours at 2.83–3.03 Å and the next at 4.03", "energy_from_the_grain_eV": -0.368, "k_mesh": [5, 5, 1], "energy_eV": -213899.9716298576, "stress_GPa": [[0.1996, 0.0943, -0.3748], [0.0943, 0.2773, 0.1045], [-0.3748, 0.1045, -0.5163]], "total_site_moment_bohr_magnetons": 0.0, "start_made_by": "relaxation in the learned potential PET-MAD", "start_angstrom": {"symbols": ["Ti", "Ti", "Ti", "Ti", "Ti", "Ti", "Ti", "Ti", "Ti", "Ti", "Ti", "Ti", "Ti", "Ti", "Ti", "Ti", "Ti", "Ti", "Ti", "Ti", "Ti", "Ti", "Ti", "Ti", "Ti", "Ti", "Ti", "Ti", "Ti", "Ti", "Ti", "Ti", "Ti", "Ti", "Ti", "Ti", "Ti", "Ti", "Ti", "Ti", "Ti", "Ti", "Ti", "Ti", "Ti", "Ti", "Ti", "Ti", "Sn", "Ti", "Ti", "Ti", "Ti", "Ti", "Ti", "Ti", "Ti", "Ti", "Ti", "Ti", "Ti", "Ti", "Ti", "Ti", "Ti", "Ti", "Ti", "Ti", "Ti", "Ti", "Ti", "Ti", "Ti", "Ti", "Ti", "Ti", "Ti", "Ti", "Ti", "Ti", "Ti", "Ti", "Ti", "Ti"], "cell": [[7.33775, 2.541871, 0.0], [1.46755, 7.625613, 0.0], [-0.807153, 4.109358, 27.962689]], "positions": [[0.07765, 4.496126, 22.13891], [5.929841, 6.189912, 24.521637], [1.54153, 7.091449, 22.207863], [0.066054, 6.15399, 24.474539], [2.94103, 9.551357, 22.305003], [1.451161, 8.708568, 24.495804], [2.867471, 4.423482, 22.29299], [2.945767, 11.247143, 24.548505], [4.490855, 6.959395, 22.312442], [2.944487, 6.195292, 24.492741], [5.972811, 9.589994, 22.316175], [4.403951, 8.720652, 24.477899], [7.318291, 12.205396, 22.180502], [5.900867, 11.32158, 24.485274], [0.016777, 4.499271, 26.847157], [8.135546, 9.70668, 1.184315], [1.478982, 7.035829, 26.852203], [0.808783, 2.083645, 1.174679], [2.93788, 9.56071, 26.862239], [2.283758, 4.626231, 1.207448], [4.4202, 12.119238, 26.857486], [3.743772, 7.168087, 1.187827], [4.417688, 7.031318, 26.847692], [3.745299, 2.085609, 1.176555], [5.88102, 9.577918, 26.817022], [5.222961, 4.631424, 1.172748], [7.360062, 12.119704, 26.852473], [6.680389, 7.159246, 1.167831], [2.244263, 7.9969, 3.502813], [8.05448, 9.695085, 5.792999], [2.27048, 2.889287, 3.541019], [0.82266, 2.034641, 5.8142], [3.774886, 5.501495, 3.5472], [2.270056, 4.625352, 5.713725], [5.205117, 8.02227, 3.517576], [3.68624, 7.257881, 5.789938], [5.18912, 2.962693, 3.512321], [5.277758, 9.703514, 5.817189], [6.694655, 5.462652, 3.499291], [5.234722, 4.689914, 5.822785], [8.109122, 8.026352, 3.533545], [6.624271, 7.108633, 5.77077], [1.091926, 5.899597, 19.721078], [6.820886, 8.317998, 17.46254], [3.843023, 4.927048, 19.80584], [2.170056, 4.6212, 17.459441], [0.69979, 8.952913, 19.689111], [6.355373, 11.266872, 17.521897], [3.380977, 7.840338, 19.856507], [1.72574, 7.57942, 17.458304], [6.141441, 6.722551, 19.71781], [4.433423, 6.518739, 17.476366], [2.959066, 10.810069, 19.797394], [-0.173338, 2.906561, 17.453965], [5.77865, 9.641187, 19.693562], [4.013482, 9.387925, 17.493257], [1.135989, 6.002381, 15.121863], [6.786055, 8.322013, 12.847851], [3.847071, 4.933918, 15.139239], [2.173716, 4.674803, 12.816457], [8.030347, 11.451523, 15.133401], [6.364422, 11.21001, 12.858594], [3.417139, 7.836364, 15.190606], [1.758642, 7.584936, 12.839108], [6.130435, 6.750637, 15.133885], [4.483193, 6.491268, 12.842237], [1.534166, 3.101471, 15.128161], [-0.137164, 2.86477, 12.847859], [5.724277, 9.658614, 15.16571], [4.059188, 9.39088, 12.851702], [1.112132, 6.04435, 10.479693], [6.793449, 8.363148, 8.201998], [3.896905, 4.916237, 10.487686], [2.186255, 4.674255, 8.310259], [8.056749, 11.452663, 10.508369], [4.930881, 3.495884, 8.26092], [3.454158, 7.792678, 10.522444], [1.845805, 7.640943, 8.221843], [6.189388, 6.75486, 10.517439], [4.569617, 6.442101, 8.225602], [1.538204, 3.066126, 10.488298], [7.151661, 5.413233, 8.22134], [5.720083, 9.632688, 10.528755], [4.026917, 9.35352, 8.223225]]}, "relaxed_by_dft_angstrom": {"symbols": ["Ti", "Ti", "Ti", "Ti", "Ti", "Ti", "Ti", "Ti", "Ti", "Ti", "Ti", "Ti", "Ti", "Ti", "Ti", "Ti", "Ti", "Ti", "Ti", "Ti", "Ti", "Ti", "Ti", "Ti", "Ti", "Ti", "Ti", "Ti", "Ti", "Ti", "Ti", "Ti", "Ti", "Ti", "Ti", "Ti", "Ti", "Ti", "Ti", "Ti", "Ti", "Ti", "Ti", "Ti", "Ti", "Ti", "Ti", "Ti", "Sn", "Ti", "Ti", "Ti", "Ti", "Ti", "Ti", "Ti", "Ti", "Ti", "Ti", "Ti", "Ti", "Ti", "Ti", "Ti", "Ti", "Ti", "Ti", "Ti", "Ti", "Ti", "Ti", "Ti", "Ti", "Ti", "Ti", "Ti", "Ti", "Ti", "Ti", "Ti", "Ti", "Ti", "Ti", "Ti"], "cell": [[7.33775, 2.541871, 0.0], [1.46755, 7.625613, 0.0], [-0.807153, 4.109358, 27.962689]], "positions": [[0.113588, 4.487974, 22.111225], [5.957107, 6.179184, 24.525469], [1.567323, 7.069766, 22.219292], [0.087441, 6.137165, 24.495629], [2.98094, 9.540516, 22.285982], [1.467582, 8.69915, 24.498131], [2.934892, 4.42195, 22.339826], [2.955328, 11.239386, 24.549078], [4.546542, 6.982038, 22.292131], [2.974552, 6.211194, 24.505448], [6.033155, 9.595814, 22.322066], [4.445292, 8.731205, 24.485083], [7.32911, 12.212067, 22.189298], [5.937266, 11.302481, 24.511164], [0.029711, 4.495253, 26.853034], [8.144212, 9.706922, 1.18766], [1.489764, 7.035331, 26.858625], [0.818527, 2.081162, 1.183683], [2.952044, 9.553877, 26.864171], [2.288905, 4.623438, 1.210586], [4.427948, 12.118456, 26.866396], [3.753852, 7.169192, 1.186861], [4.439362, 7.028841, 26.847747], [3.754245, 2.084724, 1.181106], [5.902361, 9.572058, 26.834147], [5.229435, 4.626567, 1.178901], [7.382215, 12.118792, 26.856792], [6.686654, 7.159767, 1.175452], [2.248797, 7.99807, 3.5046], [8.058131, 9.696961, 5.800366], [2.276347, 2.893543, 3.539946], [0.827219, 2.034644, 5.813316], [3.775091, 5.501408, 3.542524], [2.268502, 4.631743, 5.713497], [5.206311, 8.026162, 3.523922], [3.690788, 7.258736, 5.784175], [5.193238, 2.960116, 3.514424], [5.281461, 9.705578, 5.813304], [6.698782, 5.463459, 3.501611], [5.230115, 4.691884, 5.820211], [8.109565, 8.026215, 3.535297], [6.622263, 7.107247, 5.78018], [1.045169, 5.914634, 19.709082], [6.764762, 8.340957, 17.43667], [3.801201, 4.918002, 19.849757], [2.150211, 4.636234, 17.448678], [0.671522, 8.969297, 19.712568], [6.321645, 11.268422, 17.49231], [3.334872, 7.856383, 19.88814], [1.69593, 7.599568, 17.449808], [6.079051, 6.753948, 19.725401], [4.38822, 6.478549, 17.470039], [2.910169, 10.796091, 19.781748], [-0.178296, 2.917621, 17.442426], [5.737953, 9.650859, 19.715835], [4.02104, 9.396147, 17.47499], [1.121729, 5.995905, 15.124867], [6.778276, 8.312279, 12.837973], [3.829714, 4.921024, 15.132546], [2.166614, 4.674551, 12.810631], [8.015952, 11.451515, 15.125276], [6.360316, 11.208428, 12.832083], [3.410822, 7.827309, 15.182261], [1.75216, 7.582144, 12.84089], [6.114633, 6.742194, 15.141586], [4.476429, 6.490201, 12.841131], [1.524172, 3.097331, 15.125743], [-0.143394, 2.860851, 12.839943], [5.718302, 9.660413, 15.144054], [4.050863, 9.386718, 12.846194], [1.110494, 6.039585, 10.480251], [6.793841, 8.368386, 8.197639], [3.894528, 4.913275, 10.480086], [2.183725, 4.674707, 8.304849], [8.060284, 11.45206, 10.497584], [4.932219, 3.50155, 8.244766], [3.449954, 7.790107, 10.515497], [1.838026, 7.640297, 8.225954], [6.183747, 6.751712, 10.512529], [4.561017, 6.449042, 8.219302], [1.535647, 3.06873, 10.487175], [7.145904, 5.418144, 8.219227], [5.718077, 9.631258, 10.52174], [4.019425, 9.358143, 8.223356]]}}, {"cell": "Σ7(0001) twist boundary with one Sn", "site": "in place of one Ti, 0.0 Å from site 7, with like sites only 2.86 Å apart, 12 neighbours at 2.91–2.96 Å and the next at 4.13", "energy_from_the_grain_eV": -0.089, "k_mesh": [5, 5, 1], "energy_eV": -213899.69339896247, "stress_GPa": [[0.2398, 0.0006, 0.0447], [0.0006, 0.2512, 0.0106], [0.0447, 0.0106, -0.5151]], "total_site_moment_bohr_magnetons": 0.0, "start_made_by": "relaxation in the learned potential PET-MAD", "start_angstrom": {"symbols": ["Ti", "Ti", "Ti", "Ti", "Ti", "Ti", "Ti", "Ti", "Ti", "Ti", "Ti", "Ti", "Ti", "Ti", "Ti", "Ti", "Ti", "Ti", "Ti", "Sn", "Ti", "Ti", "Ti", "Ti", "Ti", "Ti", "Ti", "Ti", "Ti", "Ti", "Ti", "Ti", "Ti", "Ti", "Ti", "Ti", "Ti", "Ti", "Ti", "Ti", "Ti", "Ti", "Ti", "Ti", "Ti", "Ti", "Ti", "Ti", "Ti", "Ti", "Ti", "Ti", "Ti", "Ti", "Ti", "Ti", "Ti", "Ti", "Ti", "Ti", "Ti", "Ti", "Ti", "Ti", "Ti", "Ti", "Ti", "Ti", "Ti", "Ti", "Ti", "Ti", "Ti", "Ti", "Ti", "Ti", "Ti", "Ti", "Ti", "Ti", "Ti", "Ti", "Ti", "Ti"], "cell": [[7.33775, 2.541871, 0.0], [1.46755, 7.625613, 0.0], [-0.807153, 4.109358, 27.962689]], "positions": [[0.007892, 4.536735, 22.192332], [5.838903, 6.233485, 24.491708], [1.451176, 7.139916, 22.216649], [-0.034246, 6.223714, 24.457308], [2.8322, 9.544434, 22.185082], [1.379081, 8.774366, 24.541587], [2.785046, 4.532684, 22.206439], [2.888064, 11.272967, 24.499384], [4.378353, 6.978174, 22.202337], [2.859255, 6.211534, 24.492358], [5.79665, 9.610106, 22.283435], [4.289996, 8.730333, 24.454453], [7.234269, 12.206343, 22.191201], [5.797763, 11.354751, 24.467337], [-0.042659, 4.576303, 26.796407], [8.10731, 9.778205, 1.174955], [1.420585, 7.075833, 26.824125], [0.699783, 2.115759, 1.162483], [2.861669, 9.614045, 26.819895], [2.217879, 4.660957, 1.209031], [4.340481, 12.150375, 26.847908], [3.658328, 7.271658, 1.173662], [4.381179, 7.036228, 26.798861], [3.756122, 2.101178, 1.165697], [5.763309, 9.592953, 26.776891], [5.175976, 4.621585, 1.161803], [7.268993, 12.145101, 26.821568], [6.570693, 7.135628, 1.162264], [2.204945, 8.075711, 3.529147], [8.030426, 9.728857, 5.829556], [2.227574, 2.919061, 3.548089], [0.794449, 2.067954, 5.825037], [3.71314, 5.532433, 3.551082], [2.216136, 4.654992, 5.691076], [5.153158, 8.04467, 3.506549], [3.658737, 7.265842, 5.79538], [5.18219, 2.958453, 3.529423], [5.23018, 9.727748, 5.788786], [6.597986, 5.47687, 3.529042], [5.171994, 4.711451, 5.827105], [8.04132, 8.056013, 3.553078], [6.570375, 7.134389, 5.797474], [1.211833, 5.907991, 19.789062], [6.880811, 8.241523, 17.517161], [3.990126, 4.928584, 19.787381], [2.275415, 4.644756, 17.478365], [0.870176, 8.858065, 19.777281], [6.458018, 11.220244, 17.514646], [3.443967, 7.827646, 19.781049], [1.806547, 7.526197, 17.479823], [6.173733, 6.642066, 19.767265], [4.538461, 6.488913, 17.479426], [3.077615, 10.778394, 19.763202], [-0.057978, 2.826948, 17.492245], [5.818562, 9.606071, 19.68726], [4.09519, 9.366703, 17.513795], [1.199006, 5.967683, 15.146886], [6.845862, 8.289497, 12.867069], [3.919459, 4.893941, 15.147013], [2.236519, 4.648276, 12.829944], [8.11483, 11.425575, 15.150172], [6.427684, 11.177131, 12.867646], [3.494129, 7.800046, 15.158244], [1.820915, 7.552662, 12.855938], [6.22287, 6.703946, 15.157987], [4.55023, 6.456744, 12.853316], [1.61764, 3.081775, 15.144103], [-0.06761, 2.831512, 12.8631], [5.80985, 9.608594, 15.181593], [4.125327, 9.364626, 12.865839], [1.168173, 6.009917, 10.496255], [6.842107, 8.345129, 8.235707], [3.94808, 4.888948, 10.493316], [2.232707, 4.645228, 8.31234], [8.100918, 11.426837, 10.520946], [4.979011, 3.467592, 8.244462], [3.506341, 7.770879, 10.534539], [1.876934, 7.60696, 8.254994], [6.237081, 6.730051, 10.534521], [4.600449, 6.433395, 8.229101], [1.586876, 3.038557, 10.493764], [7.176443, 5.397145, 8.248462], [5.770009, 9.611774, 10.533425], [4.061912, 9.326284, 8.228329]]}, "relaxed_by_dft_angstrom": {"symbols": ["Ti", "Ti", "Ti", "Ti", "Ti", "Ti", "Ti", "Ti", "Ti", "Ti", "Ti", "Ti", "Ti", "Ti", "Ti", "Ti", "Ti", "Ti", "Ti", "Sn", "Ti", "Ti", "Ti", "Ti", "Ti", "Ti", "Ti", "Ti", "Ti", "Ti", "Ti", "Ti", "Ti", "Ti", "Ti", "Ti", "Ti", "Ti", "Ti", "Ti", "Ti", "Ti", "Ti", "Ti", "Ti", "Ti", "Ti", "Ti", "Ti", "Ti", "Ti", "Ti", "Ti", "Ti", "Ti", "Ti", "Ti", "Ti", "Ti", "Ti", "Ti", "Ti", "Ti", "Ti", "Ti", "Ti", "Ti", "Ti", "Ti", "Ti", "Ti", "Ti", "Ti", "Ti", "Ti", "Ti", "Ti", "Ti", "Ti", "Ti", "Ti", "Ti", "Ti", "Ti"], "cell": [[7.33775, 2.541871, 0.0], [1.46755, 7.625613, 0.0], [-0.807153, 4.109358, 27.962689]], "positions": [[0.00937, 4.531383, 22.180915], [5.840855, 6.2355, 24.48738], [1.452794, 7.139157, 22.207214], [-0.022819, 6.217266, 24.450901], [2.837688, 9.546007, 22.18352], [1.375578, 8.768367, 24.522563], [2.781955, 4.533913, 22.192101], [2.891152, 11.269371, 24.491367], [4.373701, 6.982542, 22.201725], [2.861114, 6.216928, 24.475731], [5.802133, 9.609335, 22.278431], [4.300532, 8.73481, 24.451231], [7.234359, 12.203986, 22.185989], [5.804663, 11.357903, 24.454789], [-0.044521, 4.567712, 26.786316], [8.110926, 9.751082, 1.180385], [1.410663, 7.071005, 26.807185], [0.715824, 2.128373, 1.167126], [2.87234, 9.601265, 26.803113], [2.2149, 4.654246, 1.214923], [4.34186, 12.148921, 26.808167], [3.664155, 7.237682, 1.16782], [4.379053, 7.041258, 26.789614], [3.726887, 2.106201, 1.1583], [5.772676, 9.593469, 26.761146], [5.153434, 4.624163, 1.165349], [7.276462, 12.154851, 26.804511], [6.590624, 7.15491, 1.155375], [2.204048, 8.078039, 3.533725], [8.033104, 9.734919, 5.838003], [2.222295, 2.920301, 3.571152], [0.785389, 2.067122, 5.833275], [3.713448, 5.526982, 3.569986], [2.218153, 4.656297, 5.726582], [5.154233, 8.04426, 3.512248], [3.661825, 7.282157, 5.800768], [5.187227, 2.955882, 3.533359], [5.240458, 9.719124, 5.795806], [6.594275, 5.473298, 3.529147], [5.176185, 4.70815, 5.833176], [8.051515, 8.05797, 3.571615], [6.55974, 7.131337, 5.798654], [1.202808, 5.910254, 19.78651], [6.878648, 8.243884, 17.513032], [3.982414, 4.929476, 19.779146], [2.273464, 4.645585, 17.476352], [0.86168, 8.861587, 19.769974], [6.457987, 11.219868, 17.511778], [3.442076, 7.829747, 19.781961], [1.805339, 7.526547, 17.481295], [6.166553, 6.646262, 19.762492], [4.537521, 6.490656, 17.477114], [3.066194, 10.784752, 19.763973], [-0.059517, 2.828068, 17.494446], [5.811034, 9.611756, 19.686297], [4.094166, 9.369174, 17.51261], [1.197953, 5.968205, 15.14974], [6.84603, 8.289555, 12.868048], [3.918894, 4.892429, 15.147994], [2.236588, 4.649025, 12.836265], [8.113302, 11.423228, 15.152072], [6.427981, 11.175485, 12.870307], [3.492153, 7.798987, 15.160871], [1.82444, 7.554047, 12.858117], [6.221671, 6.703381, 15.159249], [4.55145, 6.458347, 12.855292], [1.615992, 3.080548, 15.146984], [-0.069491, 2.833722, 12.866754], [5.80767, 9.607172, 15.183651], [4.126592, 9.364497, 12.867542], [1.167135, 6.011039, 10.505639], [6.84186, 8.345039, 8.235641], [3.950426, 4.889717, 10.50474], [2.233952, 4.646517, 8.332196], [8.101359, 11.427709, 10.526119], [4.979617, 3.476211, 8.253822], [3.506464, 7.768815, 10.535958], [1.872264, 7.608279, 8.259804], [6.239295, 6.730319, 10.535581], [4.600194, 6.4344, 8.233929], [1.588791, 3.036558, 10.50499], [7.183894, 5.39481, 8.257999], [5.771097, 9.613249, 10.535533], [4.064694, 9.328243, 8.232456]]}}, {"cell": "Σ7(0001) twist boundary with one Sn", "site": "in place of one Ti, 0.0 Å from site 6, with like sites only 2.92 Å apart, 12 neighbours at 2.85–3.00 Å and the next at 4.14", "energy_from_the_grain_eV": -0.087, "k_mesh": [5, 5, 1], "energy_eV": -213899.69329925333, "stress_GPa": [[0.14, -0.0172, -0.0273], [-0.0172, 0.2834, 0.1507], [-0.0273, 0.1507, -0.401]], "total_site_moment_bohr_magnetons": 0.0, "start_made_by": "relaxation in the learned potential PET-MAD", "start_angstrom": {"symbols": ["Ti", "Ti", "Ti", "Ti", "Ti", "Ti", "Ti", "Sn", "Ti", "Ti", "Ti", "Ti", "Ti", "Ti", "Ti", "Ti", "Ti", "Ti", "Ti", "Ti", "Ti", "Ti", "Ti", "Ti", "Ti", "Ti", "Ti", "Ti", "Ti", "Ti", "Ti", "Ti", "Ti", "Ti", "Ti", "Ti", "Ti", "Ti", "Ti", "Ti", "Ti", "Ti", "Ti", "Ti", "Ti", "Ti", "Ti", "Ti", "Ti", "Ti", "Ti", "Ti", "Ti", "Ti", "Ti", "Ti", "Ti", "Ti", "Ti", "Ti", "Ti", "Ti", "Ti", "Ti", "Ti", "Ti", "Ti", "Ti", "Ti", "Ti", "Ti", "Ti", "Ti", "Ti", "Ti", "Ti", "Ti", "Ti", "Ti", "Ti", "Ti", "Ti", "Ti", "Ti"], "cell": [[7.33775, 2.541871, 0.0], [1.46755, 7.625613, 0.0], [-0.807153, 4.109358, 27.962689]], "positions": [[0.010849, 4.414519, 22.136468], [5.802379, 6.126519, 24.498675], [1.517508, 7.130129, 22.183434], [0.026426, 6.188478, 24.475112], [2.928509, 9.491228, 22.200413], [1.364568, 8.726686, 24.506506], [2.82449, 4.484374, 22.214071], [2.900297, 11.247591, 24.521678], [4.41226, 6.941971, 22.190122], [2.884196, 6.257502, 24.495281], [5.910986, 9.504392, 22.25934], [4.424589, 8.685832, 24.475116], [7.202929, 12.125602, 22.193569], [5.852203, 11.237356, 24.480897], [-0.044213, 4.477244, 26.853822], [8.087423, 9.710933, 1.185], [1.436335, 7.077285, 26.87076], [0.779654, 2.071431, 1.186697], [2.903737, 9.560873, 26.868027], [2.233563, 4.636701, 1.21711], [4.359589, 12.125063, 26.866875], [3.697045, 7.165557, 1.147127], [4.364906, 7.028244, 26.819162], [3.711339, 2.083442, 1.179077], [5.8716, 9.535577, 26.844581], [5.174033, 4.620917, 1.176053], [7.257306, 12.097599, 26.875473], [6.62326, 7.146975, 1.182455], [2.208185, 7.992334, 3.507091], [8.03205, 9.705464, 5.80886], [2.238049, 2.889373, 3.548646], [0.798369, 2.029592, 5.821102], [3.735483, 5.499081, 3.54577], [2.232911, 4.624962, 5.717926], [5.16509, 8.018688, 3.522265], [3.658389, 7.246981, 5.782605], [5.157072, 2.96175, 3.512321], [5.255176, 9.703055, 5.810351], [6.663263, 5.460653, 3.51256], [5.198091, 4.697636, 5.816678], [8.063682, 8.028082, 3.545103], [6.586215, 7.106233, 5.796864], [1.144223, 5.928914, 19.777816], [6.84067, 8.314762, 17.491523], [3.945424, 4.99578, 19.78085], [2.23651, 4.682444, 17.480592], [0.859032, 8.927914, 19.767684], [6.431073, 11.286834, 17.508488], [3.405143, 7.865257, 19.797515], [1.771719, 7.570542, 17.477855], [6.137306, 6.747528, 19.688037], [4.494071, 6.535665, 17.451682], [3.021274, 10.837536, 19.846959], [-0.078797, 2.873973, 17.484505], [5.777545, 9.691276, 19.677109], [4.061032, 9.415547, 17.512396], [1.176986, 6.009606, 15.138292], [6.826276, 8.324678, 12.859128], [3.887836, 4.938962, 15.138469], [2.214916, 4.683349, 12.823541], [8.085682, 11.466481, 15.145686], [6.407789, 11.213016, 12.861184], [3.46798, 7.85079, 15.154726], [1.800764, 7.587394, 12.847918], [6.194963, 6.744463, 15.142956], [4.529198, 6.4941, 12.843545], [1.591235, 3.124543, 15.145573], [-0.089613, 2.865893, 12.857966], [5.777758, 9.657358, 15.172968], [4.103564, 9.399439, 12.858739], [1.149932, 6.042391, 10.489386], [6.828243, 8.363748, 8.217564], [3.93737, 4.917368, 10.488359], [2.222963, 4.672794, 8.3158], [8.088649, 11.453205, 10.51505], [4.967222, 3.487026, 8.246894], [3.489447, 7.795235, 10.524167], [1.870044, 7.632662, 8.231037], [6.223015, 6.757661, 10.52733], [4.598793, 6.450894, 8.218272], [1.572877, 3.068035, 10.493743], [7.178715, 5.415809, 8.242706], [5.754952, 9.637804, 10.530803], [4.049316, 9.35202, 8.229112]]}, "relaxed_by_dft_angstrom": {"symbols": ["Ti", "Ti", "Ti", "Ti", "Ti", "Ti", "Ti", "Sn", "Ti", "Ti", "Ti", "Ti", "Ti", "Ti", "Ti", "Ti", "Ti", "Ti", "Ti", "Ti", "Ti", "Ti", "Ti", "Ti", "Ti", "Ti", "Ti", "Ti", "Ti", "Ti", "Ti", "Ti", "Ti", "Ti", "Ti", "Ti", "Ti", "Ti", "Ti", "Ti", "Ti", "Ti", "Ti", "Ti", "Ti", "Ti", "Ti", "Ti", "Ti", "Ti", "Ti", "Ti", "Ti", "Ti", "Ti", "Ti", "Ti", "Ti", "Ti", "Ti", "Ti", "Ti", "Ti", "Ti", "Ti", "Ti", "Ti", "Ti", "Ti", "Ti", "Ti", "Ti", "Ti", "Ti", "Ti", "Ti", "Ti", "Ti", "Ti", "Ti", "Ti", "Ti", "Ti", "Ti"], "cell": [[7.33775, 2.541871, 0.0], [1.46755, 7.625613, 0.0], [-0.807153, 4.109358, 27.962689]], "positions": [[0.004574, 4.405882, 22.115014], [5.825284, 6.156542, 24.494073], [1.516384, 7.124926, 22.18456], [0.041781, 6.175027, 24.475988], [2.91375, 9.481927, 22.185008], [1.374603, 8.734105, 24.511627], [2.807803, 4.467864, 22.17486], [2.904402, 11.238255, 24.518108], [4.4065, 6.925809, 22.142578], [2.910893, 6.228284, 24.48535], [5.901486, 9.502662, 22.256103], [4.413369, 8.684324, 24.469868], [7.186122, 12.131505, 22.177049], [5.83212, 11.232403, 24.475535], [-0.038898, 4.479904, 26.864448], [8.087591, 9.701151, 1.182227], [1.430495, 7.070602, 26.886649], [0.778476, 2.065421, 1.19352], [2.885639, 9.558029, 26.886318], [2.228887, 4.627203, 1.221874], [4.358016, 12.11225, 26.878984], [3.697635, 7.162009, 1.167426], [4.36557, 7.028265, 26.832238], [3.710877, 2.084827, 1.180177], [5.873807, 9.532099, 26.851417], [5.179206, 4.616663, 1.174771], [7.253776, 12.09285, 26.872551], [6.631471, 7.143379, 1.184871], [2.207402, 7.986986, 3.51182], [8.033291, 9.700544, 5.814772], [2.239351, 2.885297, 3.554614], [0.801541, 2.026724, 5.826039], [3.740431, 5.49553, 3.551978], [2.236163, 4.624976, 5.722248], [5.168645, 8.022667, 3.530932], [3.663705, 7.253333, 5.792223], [5.158987, 2.961181, 3.52079], [5.260504, 9.704358, 5.813185], [6.66429, 5.460198, 3.516367], [5.201757, 4.695535, 5.824891], [8.068426, 8.027835, 3.547743], [6.590552, 7.103585, 5.797772], [1.143817, 5.936078, 19.781011], [6.843703, 8.320104, 17.481502], [3.950146, 5.012129, 19.796525], [2.234213, 4.687971, 17.484657], [0.853614, 8.923983, 19.769988], [6.431236, 11.295624, 17.502661], [3.407625, 7.880554, 19.776989], [1.767138, 7.575346, 17.477839], [6.137547, 6.741455, 19.685395], [4.491866, 6.540366, 17.44395], [3.041894, 10.839573, 19.83511], [-0.060594, 2.867045, 17.487445], [5.784136, 9.691208, 19.677797], [4.07081, 9.426981, 17.509707], [1.180657, 6.010581, 15.140431], [6.825967, 8.324534, 12.858178], [3.883375, 4.935626, 15.139549], [2.213258, 4.686793, 12.825511], [8.083879, 11.465593, 15.145934], [6.407758, 11.216152, 12.859726], [3.465067, 7.854623, 15.1533], [1.800272, 7.589374, 12.847787], [6.194243, 6.741379, 15.14754], [4.529551, 6.499673, 12.845161], [1.591524, 3.126156, 15.147288], [-0.090793, 2.869218, 12.858293], [5.778439, 9.659329, 15.170022], [4.102418, 9.403495, 12.858927], [1.147346, 6.045401, 10.491461], [6.823093, 8.370282, 8.213089], [3.933755, 4.920001, 10.492378], [2.218093, 4.677238, 8.317452], [8.090668, 11.455866, 10.513235], [4.964749, 3.496565, 8.251403], [3.486182, 7.797253, 10.52411], [1.865169, 7.641883, 8.230561], [6.220797, 6.760506, 10.526269], [4.592154, 6.454741, 8.220987], [1.570658, 3.071451, 10.496547], [7.173253, 5.4217, 8.239615], [5.753549, 9.639037, 10.532037], [4.04399, 9.358817, 8.229033]]}}], "run_times": ["r²SCAN lattice constants in the DFT code (2 atoms): 86 s on 16 vCPUs (Intel Xeon).", "r²SCAN equation of state in the DFT code (2 atoms): 23 s on 16 vCPUs (Intel Xeon).", "vibrations with the learned potential PET-MAD (96 atoms): 45 s on 16 vCPUs (AMD EPYC).", "search for sites, and vibrations, with the learned potential PET-MAD, 4 runs (84 to 112 atoms): 64 to 414 s each on 16 vCPUs (AMD EPYC, Intel Xeon).", "r²SCAN relaxation, 14 runs (84 to 112 atoms): 31 to 1,035 s each on 16 vCPUs (AMD EPYC, Intel Xeon).", "search for the boundary's structure with the learned potential PET-MAD, 3 runs (84 to 112 atoms): 113 to 236 s each on 16 vCPUs (AMD EPYC, Intel Xeon)."]}